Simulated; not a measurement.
{"material": "Ta in Ru at 850 K", "family": "solutes at the grain boundaries of liners, plugs and other chip metals", "design": {"metal": "Ru", "solute": "Ta", "kelvin": 850}, "subject": "A solute's segregation to high-angle grain boundaries of a metal", "method": "The DFT code: r²SCAN with PAW at 420 eV and Gaussian smearing of 0.2 eV, extrapolated to none, with spin where the host is Co, and a starting spin on solutes that may keep one. One solute lies in a crystal of 96 to 128 atoms, or at one of three high-angle boundaries in a periodic bicrystal of 80 to 112. The learned potential PET-OMat (or PET-MAD, for Ti, and for O and F in Co, Mo and W) picks up to four sites at each, and DFT relaxes them. The boundaries' widths, the harmonic vibrations and the thermal expansion come from such a potential. White and Coghlan's isotherm combines the sites. Each energy is corrected, from DFT's stress, for the strain that the cell would release if the grain could swell or the boundary widen. The boundary's stiffness is the potential's.", "check_against_measurements": {"summary": "No usable free energy of one solute was found measured in any of these metals, so the checks are on others. On fourteen pairs in Cu, Ni, Al, Pt and Nb, the change between two solutes was 0.28 eV off, against 0.46 for predicting no change, and on ten in Fe it was 0.55 against 0.35, mostly since P and S were 1.1 and 0.7 eV too strong, with nearly every large change in the right direction. The measured values were about 0.6 of ours, so the error grows with the strength. Four pairs in hcp metals were checked, which is too few for a verdict. Ca and Y in Mg (−0.37 and −0.25 eV) were near the −0.32 and −0.27 that we derived from single boundaries' profiles (Mouhib 2024, whose own value from the peak is about −0.16, and Robson 2016). Co and Cr in Zr were too strong by 1.2 and 0.5 eV, against tracer diffusion's −0.07 and 0 (Corvalán Moya 2007), and the cause is unchecked. In an as-grown Ru film, which needn't be at equilibrium, one impurity that segregates in our calculation wasn't enriched at the boundaries (Wang and co-workers). Nothing checks the deepest site or the added volume, and the clean boundaries' energies, which the reports print, failed a check against hot metals, by threefold in W and Mo.", "properties": {"free energy of segregation to the boundaries": {"bar": "unchecked", "least_change_taken_as_resolved": "0.7 eV"}}, "failed": {"a clean boundary's energy": "an error in a change of 0.60 in the logarithm, against a bar of 0.30 and 0.50 for predicting no change"}}, "limits": "Three ordered boundaries stand for a polycrystal's. The sites fill independently, so solutes neither attract nor repel one another, beyond their own images 5 to 10 Å away. Whether the solute would dissolve or precipitate isn't tested. A site is set aside if the boundary rebuilds around it and stays so without the solute. In the small cell one grain can slide about 1 Å towards a solute. Such sites are kept, and their number is rough. A solute with no preference comes out near −0.05 eV, since the sites that are counted can make several monolayers. The boundaries in Ti, hcp Co and Au include twins or other boundaries of low energy, since some that are more general rebuild in the potential. r²SCAN in the DFT code gives hcp Co a fault of −75 mJ/m², against a measured 27 (Korner 1983), and magnetises Pd, which is held nonmagnetic here. The causes are unchecked. A solute with spin starts from one state in each cell, and no lower one is sought. In test cells of non-magnetic metals, of which only Cu's had a grain boundary, other starts lowered none by more than 0.13 eV, except Co in Au (0.7 eV). At the twist boundaries of Ti and hcp Co, the k-mesh lacks some of the cell's symmetry along its long axis, which the DFT code may warn of. The effect wasn't measured.", "values": [{"property": "volume that one dissolved atom adds", "value": 4.084, "unit": "Å³"}, {"property": "free energy of segregation to the boundaries", "value": -0.294, "unit": "eV"}, {"property": "segregation energy at the deepest site that was calculated", "value": -0.303, "unit": "eV"}], "free_energy_of_segregation_eV_by_kelvin": {"400": -0.273, "500": -0.275, "600": -0.278, "700": -0.283, "800": -0.29, "900": -0.298}, "report": "Ru is hcp here, with a = 2.704 Å, c = 4.262 Å and a bulk modulus of 339 GPa.\nIn the grain, Ta (in place of one Ru, 12 neighbours at 2.68–2.74 Å and the next at 3.78) changes the volume by +4.08 Å³, or +30% of one Ru atom's. The learned potential PET-OMat relaxed that cell, and r²SCAN relaxed it further.\nThe energy to move one Ta from the grain to each site, without vibrations, so that a negative one attracts it. The learned potential PET-OMat picked and first relaxed these sites, and r²SCAN in the DFT code relaxed them further wherever its forces asked for that. A site's number names a place in that clean boundary, and is the same for every solute in this metal. Its count can take in other sites that are nearly alike.\n  Σ7(21-30) tilt, clean 1.90 J/m² at 0 K:\n    -0.30 eV, counted as 6.6 sites/nm² (in place of one Ru, 0.2 Å from site 2, 10 neighbours at 2.58–2.92 Å and the next at 3.44)\n    -0.04 eV, counted as 6.6 sites/nm² (in place of one Ru, 0.1 Å from site 6, 12 neighbours at 2.57–3.02 Å and the next at 3.68)\n    -0.00 eV, counted as 6.6 sites/nm² (in place of one Ru, 0.2 Å from site 3, 11 neighbours at 2.44–3.11 Å and the next at 3.44)\n  (11-22) twin, clean 0.77 J/m² at 0 K:\n    -0.25 eV, counted as 8.5 sites/nm² (in place of one Ru, 0.1 Å from site 3, with like sites only 2.65 Å apart, 12 neighbours at 2.67–2.79 Å and the next at 3.75)\n    -0.03 eV, counted as 16.9 sites/nm² (in place of one Ru, 0.0 Å from site 2, with like sites only 2.65 Å apart, 12 neighbours at 2.64–2.77 Å and the next at 3.73)\n    -0.03 eV, counted as 16.9 sites/nm² (in place of one Ru, 0.1 Å from site 1, with like sites only 2.50 Å apart, 11 neighbours at 2.53–2.80 Å and the next at 3.58)\n  Σ7(0001) twist, clean 1.19 J/m² at 0 K:\n    -0.26 eV, counted as 22.6 sites/nm² (in place of one Ru, 0.1 Å from site 6, 13 neighbours at 2.53–3.27 Å and the next at 3.76)\n    -0.26 eV, counted as 4.5 sites/nm² (in place of one Ru, 0.1 Å from site 9, 11 neighbours at 2.53–2.88 Å and the next at 3.15)\n    -0.21 eV, counted as 2.3 sites/nm² (in place of one Ru, 0.2 Å from site 2, 12 neighbours at 2.49–3.18 Å and the next at 3.43), with an unstable mode in the potential\n    Sites set aside, since the metal stayed rebuilt in the potential once the solute was gone: 1.\nTo the three boundaries together, at 850 K and a quarter of a monolayer, the free energy of segregation is -0.29 eV. It would be -0.26 without the vibrations and thermal expansion, which are the learned potential's, on the structures that it relaxed.", "cells": [{"cell": "clean grain", "k_mesh": [5, 5, 5], "energy_eV": -565507.420461315, "stress_GPa": [[-0.1759, 0.0, -0.0], [0.0, -0.1759, -0.0], [-0.0, -0.0, -0.1115]], "total_site_moment_bohr_magnetons": 0.0, "start_made_by": "the ideal lattice", "start_angstrom": {"symbols": ["Ru", "Ru", "Ru", "Ru", "Ru", "Ru", "Ru", "Ru", "Ru", "Ru", "Ru", "Ru", "Ru", "Ru", "Ru", "Ru", "Ru", "Ru", "Ru", "Ru", "Ru", "Ru", "Ru", "Ru", "Ru", "Ru", "Ru", "Ru", "Ru", "Ru", "Ru", "Ru", "Ru", "Ru", "Ru", "Ru", "Ru", "Ru", "Ru", "Ru", "Ru", "Ru", "Ru", "Ru", "Ru", "Ru", "Ru", "Ru", "Ru", "Ru", "Ru", "Ru", "Ru", "Ru", "Ru", "Ru", "Ru", "Ru", "Ru", "Ru", "Ru", "Ru", "Ru", "Ru", "Ru", "Ru", "Ru", "Ru", "Ru", "Ru", "Ru", "Ru", "Ru", "Ru", "Ru", "Ru", "Ru", "Ru", "Ru", "Ru", "Ru", "Ru", "Ru", "Ru", "Ru", "Ru", "Ru", "Ru", "Ru", "Ru", "Ru", "Ru", "Ru", "Ru", "Ru", "Ru"], "cell": [[10.8148, 0.0, 0.0], [-5.4074, 9.365892, 0.0], [0.0, 0.0, 12.7848]], "positions": [[0.0, 0.0, 0.0], [0.0, 1.560982, 2.1308], [0.0, 0.0, 4.2616], [0.0, 1.560982, 6.3924], [0.0, 0.0, 8.5232], [0.0, 1.560982, 10.654], [-1.35185, 2.341473, 0.0], [-1.35185, 3.902455, 2.1308], [-1.35185, 2.341473, 4.2616], [-1.35185, 3.902455, 6.3924], [-1.35185, 2.341473, 8.5232], [-1.35185, 3.902455, 10.654], [-2.7037, 4.682946, 0.0], [-2.7037, 6.243928, 2.1308], [-2.7037, 4.682946, 4.2616], [-2.7037, 6.243928, 6.3924], [-2.7037, 4.682946, 8.5232], [-2.7037, 6.243928, 10.654], [-4.05555, 7.024419, 0.0], [-4.05555, 8.585401, 2.1308], [-4.05555, 7.024419, 4.2616], [-4.05555, 8.585401, 6.3924], [-4.05555, 7.024419, 8.5232], [-4.05555, 8.585401, 10.654], [2.7037, 0.0, 0.0], [2.7037, 1.560982, 2.1308], [2.7037, 0.0, 4.2616], [2.7037, 1.560982, 6.3924], [2.7037, 0.0, 8.5232], [2.7037, 1.560982, 10.654], [1.35185, 2.341473, 0.0], [1.35185, 3.902455, 2.1308], [1.35185, 2.341473, 4.2616], [1.35185, 3.902455, 6.3924], [1.35185, 2.341473, 8.5232], [1.35185, 3.902455, 10.654], [0.0, 4.682946, 0.0], [0.0, 6.243928, 2.1308], [0.0, 4.682946, 4.2616], [0.0, 6.243928, 6.3924], [0.0, 4.682946, 8.5232], [0.0, 6.243928, 10.654], [-1.35185, 7.024419, 0.0], [-1.35185, 8.585401, 2.1308], [-1.35185, 7.024419, 4.2616], [-1.35185, 8.585401, 6.3924], [-1.35185, 7.024419, 8.5232], [-1.35185, 8.585401, 10.654], [5.4074, 0.0, 0.0], [5.4074, 1.560982, 2.1308], [5.4074, 0.0, 4.2616], [5.4074, 1.560982, 6.3924], [5.4074, 0.0, 8.5232], [5.4074, 1.560982, 10.654], [4.05555, 2.341473, 0.0], [4.05555, 3.902455, 2.1308], [4.05555, 2.341473, 4.2616], [4.05555, 3.902455, 6.3924], [4.05555, 2.341473, 8.5232], [4.05555, 3.902455, 10.654], [2.7037, 4.682946, 0.0], [2.7037, 6.243928, 2.1308], [2.7037, 4.682946, 4.2616], [2.7037, 6.243928, 6.3924], [2.7037, 4.682946, 8.5232], [2.7037, 6.243928, 10.654], [1.35185, 7.024419, 0.0], [1.35185, 8.585401, 2.1308], [1.35185, 7.024419, 4.2616], [1.35185, 8.585401, 6.3924], [1.35185, 7.024419, 8.5232], [1.35185, 8.585401, 10.654], [8.1111, 0.0, 0.0], [8.1111, 1.560982, 2.1308], [8.1111, 0.0, 4.2616], [8.1111, 1.560982, 6.3924], [8.1111, 0.0, 8.5232], [8.1111, 1.560982, 10.654], [6.75925, 2.341473, 0.0], [6.75925, 3.902455, 2.1308], [6.75925, 2.341473, 4.2616], [6.75925, 3.902455, 6.3924], [6.75925, 2.341473, 8.5232], [6.75925, 3.902455, 10.654], [5.4074, 4.682946, 0.0], [5.4074, 6.243928, 2.1308], [5.4074, 4.682946, 4.2616], [5.4074, 6.243928, 6.3924], [5.4074, 4.682946, 8.5232], [5.4074, 6.243928, 10.654], [4.05555, 7.024419, 0.0], [4.05555, 8.585401, 2.1308], [4.05555, 7.024419, 4.2616], [4.05555, 8.585401, 6.3924], [4.05555, 7.024419, 8.5232], [4.05555, 8.585401, 10.654]]}, "relaxed_by_dft_angstrom": {"symbols": ["Ru", "Ru", "Ru", "Ru", "Ru", "Ru", "Ru", "Ru", "Ru", "Ru", "Ru", "Ru", "Ru", "Ru", "Ru", "Ru", "Ru", "Ru", "Ru", "Ru", "Ru", "Ru", "Ru", "Ru", "Ru", "Ru", "Ru", "Ru", "Ru", "Ru", "Ru", "Ru", "Ru", "Ru", "Ru", "Ru", "Ru", "Ru", "Ru", "Ru", "Ru", "Ru", "Ru", "Ru", "Ru", "Ru", "Ru", "Ru", "Ru", "Ru", "Ru", "Ru", "Ru", "Ru", "Ru", "Ru", "Ru", "Ru", "Ru", "Ru", "Ru", "Ru", "Ru", "Ru", "Ru", "Ru", "Ru", "Ru", "Ru", "Ru", "Ru", "Ru", "Ru", "Ru", "Ru", "Ru", "Ru", "Ru", "Ru", "Ru", "Ru", "Ru", "Ru", "Ru", "Ru", "Ru", "Ru", "Ru", "Ru", "Ru", "Ru", "Ru", "Ru", "Ru", "Ru", "Ru"], "cell": [[10.8148, 0.0, 0.0], [-5.4074, 9.365892, 0.0], [0.0, 0.0, 12.7848]], "positions": [[-0.0, -0.0, -0.0], [0.0, 1.560982, 2.1308], [-0.0, -0.0, 4.2616], [0.0, 1.560982, 6.3924], [-0.0, -0.0, 8.5232], [0.0, 1.560982, 10.654], [-1.35185, 2.341473, -0.0], [-1.35185, 3.902455, 2.1308], [-1.35185, 2.341473, 4.2616], [-1.35185, 3.902455, 6.3924], [-1.35185, 2.341473, 8.5232], [-1.35185, 3.902455, 10.654], [-2.7037, 4.682946, -0.0], [-2.7037, 6.243928, 2.1308], [-2.7037, 4.682946, 4.2616], [-2.7037, 6.243928, 6.3924], [-2.7037, 4.682946, 8.5232], [-2.7037, 6.243928, 10.654], [-4.05555, 7.024419, -0.0], [-4.05555, 8.585401, 2.1308], [-4.05555, 7.024419, 4.2616], [-4.05555, 8.585401, 6.3924], [-4.05555, 7.024419, 8.5232], [-4.05555, 8.585401, 10.654], [2.7037, -0.0, -0.0], [2.7037, 1.560982, 2.1308], [2.7037, -0.0, 4.2616], [2.7037, 1.560982, 6.3924], [2.7037, -0.0, 8.5232], [2.7037, 1.560982, 10.654], [1.35185, 2.341473, -0.0], [1.35185, 3.902455, 2.1308], [1.35185, 2.341473, 4.2616], [1.35185, 3.902455, 6.3924], [1.35185, 2.341473, 8.5232], [1.35185, 3.902455, 10.654], [-0.0, 4.682946, -0.0], [0.0, 6.243928, 2.1308], [-0.0, 4.682946, 4.2616], [0.0, 6.243928, 6.3924], [-0.0, 4.682946, 8.5232], [0.0, 6.243928, 10.654], [-1.35185, 7.024419, -0.0], [-1.35185, 8.585401, 2.1308], [-1.35185, 7.024419, 4.2616], [-1.35185, 8.585401, 6.3924], [-1.35185, 7.024419, 8.5232], [-1.35185, 8.585401, 10.654], [5.4074, -0.0, -0.0], [5.4074, 1.560982, 2.1308], [5.4074, -0.0, 4.2616], [5.4074, 1.560982, 6.3924], [5.4074, -0.0, 8.5232], [5.4074, 1.560982, 10.654], [4.05555, 2.341473, -0.0], [4.05555, 3.902455, 2.1308], [4.05555, 2.341473, 4.2616], [4.05555, 3.902455, 6.3924], [4.05555, 2.341473, 8.5232], [4.05555, 3.902455, 10.654], [2.7037, 4.682946, -0.0], [2.7037, 6.243928, 2.1308], [2.7037, 4.682946, 4.2616], [2.7037, 6.243928, 6.3924], [2.7037, 4.682946, 8.5232], [2.7037, 6.243928, 10.654], [1.35185, 7.024419, -0.0], [1.35185, 8.585401, 2.1308], [1.35185, 7.024419, 4.2616], [1.35185, 8.585401, 6.3924], [1.35185, 7.024419, 8.5232], [1.35185, 8.585401, 10.654], [8.1111, -0.0, -0.0], [8.1111, 1.560982, 2.1308], [8.1111, -0.0, 4.2616], [8.1111, 1.560982, 6.3924], [8.1111, -0.0, 8.5232], [8.1111, 1.560982, 10.654], [6.75925, 2.341473, -0.0], [6.75925, 3.902455, 2.1308], [6.75925, 2.341473, 4.2616], [6.75925, 3.902455, 6.3924], [6.75925, 2.341473, 8.5232], [6.75925, 3.902455, 10.654], [5.4074, 4.682946, -0.0], [5.4074, 6.243928, 2.1308], [5.4074, 4.682946, 4.2616], [5.4074, 6.243928, 6.3924], [5.4074, 4.682946, 8.5232], [5.4074, 6.243928, 10.654], [4.05555, 7.024419, -0.0], [4.05555, 8.585401, 2.1308], [4.05555, 7.024419, 4.2616], [4.05555, 8.585401, 6.3924], [4.05555, 7.024419, 8.5232], [4.05555, 8.585401, 10.654]]}}, {"cell": "grain with one Ta", "site": "in place of one Ru, 12 neighbours at 2.68–2.74 Å and the next at 3.78", "energy_from_the_grain_eV": 0.0, "k_mesh": [5, 5, 5], "energy_eV": -569561.8754147568, "stress_GPa": [[-1.1628, -0.0, -0.0], [-0.0, -1.1628, -0.0], [-0.0, -0.0, -1.3442]], "total_site_moment_bohr_magnetons": 0.0, "start_made_by": "relaxation in the learned potential PET-OMat", "start_angstrom": {"symbols": ["Ta", "Ru", "Ru", "Ru", "Ru", "Ru", "Ru", "Ru", "Ru", "Ru", "Ru", "Ru", "Ru", "Ru", "Ru", "Ru", "Ru", "Ru", "Ru", "Ru", "Ru", "Ru", "Ru", "Ru", "Ru", "Ru", "Ru", "Ru", "Ru", "Ru", "Ru", "Ru", "Ru", "Ru", "Ru", "Ru", "Ru", "Ru", "Ru", "Ru", "Ru", "Ru", "Ru", "Ru", "Ru", "Ru", "Ru", "Ru", "Ru", "Ru", "Ru", "Ru", "Ru", "Ru", "Ru", "Ru", "Ru", "Ru", "Ru", "Ru", "Ru", "Ru", "Ru", "Ru", "Ru", "Ru", "Ru", "Ru", "Ru", "Ru", "Ru", "Ru", "Ru", "Ru", "Ru", "Ru", "Ru", "Ru", "Ru", "Ru", "Ru", "Ru", "Ru", "Ru", "Ru", "Ru", "Ru", "Ru", "Ru", "Ru", "Ru", "Ru", "Ru", "Ru", "Ru", "Ru"], "cell": [[10.8148, 0.0, 0.0], [-5.4074, 9.365892, 0.0], [0.0, 0.0, 12.7848]], "positions": [[0.000944, 0.003896, 0.004883], [0.000944, 1.587584, 2.162519], [0.000944, 0.003896, 4.255516], [0.000944, 1.560671, 6.397283], [0.000944, 0.003896, 8.53905], [0.000944, 1.587584, 10.632047], [-1.377283, 2.369228, 0.004883], [-1.351399, 3.907813, 2.143023], [-1.358278, 2.347308, 4.278532], [-1.351263, 3.909642, 6.397283], [-1.358278, 2.347308, 8.516034], [-1.351399, 3.907813, 10.651544], [-2.698484, 4.689309, 0.004883], [-2.701737, 6.246666, 2.143023], [-2.70334, 4.686505, 4.2676], [-2.700085, 6.24587, 6.397283], [-2.70334, 4.686505, 8.526966], [-2.701737, 6.246666, 10.651544], [-4.047132, 6.993543, 0.004883], [-4.034942, 8.577945, 2.162519], [-4.056613, 7.020962, 4.278532], [-4.058249, 8.591401, 6.397283], [-4.056613, 7.020962, 8.516034], [-4.034942, 8.577945, 10.632047], [2.738495, 0.01481, 0.004883], [2.701417, 1.563015, 2.136549], [2.710009, 0.009311, 4.278532], [2.705583, 1.56542, 6.397283], [2.710009, 0.009311, 8.516034], [2.701417, 1.563015, 10.658017], [1.379171, 2.369228, 0.004883], [1.353287, 3.907813, 2.143023], [1.360166, 2.347308, 4.278532], [1.353151, 3.909642, 6.397283], [1.360166, 2.347308, 8.516034], [1.353287, 3.907813, 10.651544], [0.000944, 4.681812, 0.004883], [0.000944, 6.247824, 2.134248], [0.000944, 4.688234, 4.268206], [0.000944, 6.247824, 6.397283], [0.000944, 4.688234, 8.52636], [0.000944, 6.247824, 10.660318], [-1.355262, 7.030831, 0.004883], [-1.349394, 8.588994, 2.143023], [-1.349701, 7.02762, 4.268206], [-1.347878, 8.587961, 6.397283], [-1.349701, 7.02762, 8.52636], [-1.349394, 8.588994, 10.651544], [5.408344, -0.001036, 0.004883], [5.408344, 1.564494, 2.13582], [5.408344, 0.004571, 4.2676], [5.408344, 1.566377, 6.397283], [5.408344, 0.004571, 8.526966], [5.408344, 1.564494, 10.658746], [4.055213, 2.34463, 0.004883], [4.056162, 3.906543, 2.13582], [4.05617, 2.345182, 4.265354], [4.057792, 3.905602, 6.397283], [4.05617, 2.345182, 8.529213], [4.056162, 3.906543, 10.658746], [2.700373, 4.689309, 0.004883], [2.703625, 6.246666, 2.143023], [2.705228, 4.686505, 4.2676], [2.701973, 6.24587, 6.397283], [2.705228, 4.686505, 8.526966], [2.703625, 6.246666, 10.651544], [1.35715, 7.030831, 0.004883], [1.351282, 8.588994, 2.143023], [1.351589, 7.02762, 4.268206], [1.349766, 8.587961, 6.397283], [1.351589, 7.02762, 8.52636], [1.351282, 8.588994, 10.651544], [8.078193, 0.01481, 0.004883], [8.115271, 1.563015, 2.136549], [8.106679, 0.009311, 4.278532], [8.111105, 1.56542, 6.397283], [8.106679, 0.009311, 8.516034], [8.115271, 1.563015, 10.658017], [6.761476, 2.34463, 0.004883], [6.760527, 3.906543, 2.13582], [6.760518, 2.345182, 4.265354], [6.758896, 3.905602, 6.397283], [6.760518, 2.345182, 8.529213], [6.760527, 3.906543, 10.658746], [5.408344, 4.688322, 0.004883], [5.408344, 6.25155, 2.136549], [5.408344, 4.687217, 4.265354], [5.408344, 6.24674, 6.397283], [5.408344, 4.687217, 8.529213], [5.408344, 6.25155, 10.658017], [4.04902, 6.993543, 0.004883], [4.03683, 8.577945, 2.162519], [4.058501, 7.020962, 4.278532], [4.060138, 8.591401, 6.397283], [4.058501, 7.020962, 8.516034], [4.03683, 8.577945, 10.632047]]}, "relaxed_by_dft_angstrom": {"symbols": ["Ta", "Ru", "Ru", "Ru", "Ru", "Ru", "Ru", "Ru", "Ru", "Ru", "Ru", "Ru", "Ru", "Ru", "Ru", "Ru", "Ru", "Ru", "Ru", "Ru", "Ru", "Ru", "Ru", "Ru", "Ru", "Ru", "Ru", "Ru", "Ru", "Ru", "Ru", "Ru", "Ru", "Ru", "Ru", "Ru", "Ru", "Ru", "Ru", "Ru", "Ru", "Ru", "Ru", "Ru", "Ru", "Ru", "Ru", "Ru", "Ru", "Ru", "Ru", "Ru", "Ru", "Ru", "Ru", "Ru", "Ru", "Ru", "Ru", "Ru", "Ru", "Ru", "Ru", "Ru", "Ru", "Ru", "Ru", "Ru", "Ru", "Ru", "Ru", "Ru", "Ru", "Ru", "Ru", "Ru", "Ru", "Ru", "Ru", "Ru", "Ru", "Ru", "Ru", "Ru", "Ru", "Ru", "Ru", "Ru", "Ru", "Ru", "Ru", "Ru", "Ru", "Ru", "Ru", "Ru"], "cell": [[10.8148, 0.0, 0.0], [-5.4074, 9.365892, 0.0], [0.0, 0.0, 12.7848]], "positions": [[0.000944, 0.003896, 0.004883], [0.000944, 1.586693, 2.161971], [0.000944, 0.003896, 4.260195], [0.000944, 1.564912, 6.397283], [0.000944, 0.003896, 8.534371], [0.000944, 1.586693, 10.632596], [-1.375301, 2.368986, 0.004883], [-1.351259, 3.906123, 2.143011], [-1.361327, 2.346343, 4.278367], [-1.351526, 3.910537, 6.397283], [-1.361327, 2.346343, 8.516199], [-1.351259, 3.906123, 10.651555], [-2.698292, 4.68942, 0.004883], [-2.703131, 6.247632, 2.143011], [-2.703952, 4.686152, 4.26941], [-2.699441, 6.245195, 6.397283], [-2.703952, 4.686152, 8.525156], [-2.703131, 6.247632, 10.651555], [-4.046351, 6.99538, 0.004883], [-4.035714, 8.57839, 2.161971], [-4.058974, 7.018803, 4.278367], [-4.054577, 8.58928, 6.397283], [-4.058974, 7.018803, 8.516199], [-4.035714, 8.57839, 10.632596], [2.737295, 0.013215, 0.004883], [2.700323, 1.562384, 2.136333], [2.710698, 0.012435, 4.278367], [2.704769, 1.564951, 6.397283], [2.710698, 0.012435, 8.516199], [2.700323, 1.562384, 10.658234], [1.37719, 2.368986, 0.004883], [1.353148, 3.906123, 2.143011], [1.363215, 2.346343, 4.278367], [1.353414, 3.910537, 6.397283], [1.363215, 2.346343, 8.516199], [1.353148, 3.906123, 10.651555], [0.000944, 4.681704, 0.004883], [0.000944, 6.247824, 2.135394], [0.000944, 4.688576, 4.267581], [0.000944, 6.247824, 6.397283], [0.000944, 4.688576, 8.526986], [0.000944, 6.247824, 10.659172], [-1.355355, 7.030884, 0.004883], [-1.350927, 8.589718, 2.143011], [-1.349404, 7.027448, 4.267581], [-1.346971, 8.587742, 6.397283], [-1.349404, 7.027448, 8.526986], [-1.350927, 8.589718, 10.651555], [5.408344, -0.001259, 0.004883], [5.408344, 1.564259, 2.135186], [5.408344, 0.005278, 4.26941], [5.408344, 1.566108, 6.397283], [5.408344, 0.005278, 8.525156], [5.408344, 1.564259, 10.65938], [4.05182, 2.342671, 0.004883], [4.055957, 3.906661, 2.135186], [4.056327, 2.345273, 4.264722], [4.057559, 3.905737, 6.397283], [4.056327, 2.345273, 8.529845], [4.055957, 3.906661, 10.65938], [2.70018, 4.68942, 0.004883], [2.705019, 6.247632, 2.143011], [2.70584, 4.686152, 4.26941], [2.70133, 6.245195, 6.397283], [2.70584, 4.686152, 8.525156], [2.705019, 6.247632, 10.651555], [1.357244, 7.030884, 0.004883], [1.352815, 8.589718, 2.143011], [1.351292, 7.027448, 4.267581], [1.348859, 8.587742, 6.397283], [1.351292, 7.027448, 8.526986], [1.352815, 8.589718, 10.651555], [8.079394, 0.013215, 0.004883], [8.116365, 1.562384, 2.136333], [8.10599, 0.012435, 4.278367], [8.111919, 1.564951, 6.397283], [8.10599, 0.012435, 8.516199], [8.116365, 1.562384, 10.658234], [6.764868, 2.342671, 0.004883], [6.760731, 3.906661, 2.135186], [6.760361, 2.345273, 4.264722], [6.759129, 3.905737, 6.397283], [6.760361, 2.345273, 8.529845], [6.760731, 3.906661, 10.65938], [5.408344, 4.692239, 0.004883], [5.408344, 6.252814, 2.136333], [5.408344, 4.687035, 4.264722], [5.408344, 6.24768, 6.397283], [5.408344, 4.687035, 8.529845], [5.408344, 6.252814, 10.658234], [4.048239, 6.99538, 0.004883], [4.037602, 8.57839, 2.161971], [4.060862, 7.018803, 4.278367], [4.056465, 8.58928, 6.397283], [4.060862, 7.018803, 8.516199], [4.037602, 8.57839, 10.632596]]}}, {"cell": "clean Σ7(21-30) tilt boundary", "k_mesh": [4, 5, 2], "energy_eV": -518367.3519199305, "stress_GPa": [[-1.9468, 0.0, -0.1943], [0.0, -1.3993, 0.0], [-0.1943, 0.0, 0.2941]], "total_site_moment_bohr_magnetons": 0.0, "start_made_by": "relaxation in the learned potential PET-OMat", "start_angstrom": {"symbols": ["Ru", "Ru", "Ru", "Ru", "Ru", "Ru", "Ru", "Ru", "Ru", "Ru", "Ru", "Ru", "Ru", "Ru", "Ru", "Ru", "Ru", "Ru", "Ru", "Ru", "Ru", "Ru", "Ru", "Ru", "Ru", "Ru", "Ru", "Ru", "Ru", "Ru", "Ru", "Ru", "Ru", "Ru", "Ru", "Ru", "Ru", "Ru", "Ru", "Ru", "Ru", "Ru", "Ru", "Ru", "Ru", "Ru", "Ru", "Ru", "Ru", "Ru", "Ru", "Ru", "Ru", "Ru", "Ru", "Ru", "Ru", "Ru", "Ru", "Ru", "Ru", "Ru", "Ru", "Ru", "Ru", "Ru", "Ru", "Ru", "Ru", "Ru", "Ru", "Ru", "Ru", "Ru", "Ru", "Ru", "Ru", "Ru", "Ru", "Ru", "Ru", "Ru", "Ru", "Ru", "Ru", "Ru", "Ru", "Ru"], "cell": [[8.5232, 0.0, 0.0], [0.0, 7.153318, 0.0], [1.70464, 0.0, 19.963102]], "positions": [[2.776011, 2.467743, 15.39918], [4.81435, 0.773659, 15.719902], [2.808859, 4.809463, 16.422258], [4.910156, 3.308868, 16.615351], [2.728512, 0.270566, 17.133561], [4.891483, 5.930057, 17.470215], [2.756211, 2.788362, 18.078582], [4.881137, 1.284975, 18.338855], [2.767071, 5.379304, 18.95498], [4.892705, 3.832356, 19.229319], [2.755168, 0.773532, 19.828741], [3.191268, 6.391709, 0.158224], [1.053731, 3.332886, 0.757645], [3.179365, 1.785938, 1.031984], [1.065299, 5.880266, 1.648109], [3.190225, 4.376879, 1.908382], [1.054953, 1.235184, 2.516749], [3.217925, 6.894676, 2.853404], [1.03628, 3.856374, 3.371614], [3.137577, 2.355778, 3.564706], [1.132086, 6.391582, 4.267062], [3.170425, 4.697498, 4.587784], [1.891945, 6.044402, 14.569336], [4.115206, 4.350318, 14.248614], [1.859097, 1.232805, 13.546257], [4.0194, 6.885527, 13.353165], [1.939445, 3.847225, 12.834955], [4.038073, 2.353398, 12.4983], [1.911745, 6.365021, 11.889934], [4.048419, 4.861634, 11.62966], [1.900885, 1.802645, 11.013536], [4.036851, 0.255697, 10.739197], [1.912788, 4.350191, 10.139775], [4.033648, 2.81505, 9.847189], [1.909585, 6.909545, 9.247768], [4.045551, 5.362597, 8.973429], [1.898017, 2.303607, 8.357304], [4.034691, 0.800221, 8.097031], [1.908363, 4.811843, 7.488664], [4.006992, 3.318017, 7.15201], [1.927036, 0.279715, 6.6338], [4.087339, 5.932437, 6.440707], [1.83123, 2.814923, 5.738351], [4.054491, 1.120839, 5.417629], [7.037611, 2.467743, 15.39918], [9.07595, 0.773659, 15.719902], [7.070459, 4.809463, 16.422258], [9.171756, 3.308868, 16.615351], [6.990112, 0.270566, 17.133561], [9.153083, 5.930057, 17.470215], [7.017811, 2.788362, 18.078582], [9.142737, 1.284975, 18.338855], [7.028671, 5.379304, 18.95498], [9.154305, 3.832356, 19.229319], [7.016768, 0.773532, 19.828741], [7.452868, 6.391709, 0.158224], [5.315331, 3.332886, 0.757645], [7.440965, 1.785938, 1.031984], [5.326899, 5.880266, 1.648109], [7.451825, 4.376879, 1.908382], [5.316553, 1.235184, 2.516749], [7.479525, 6.894676, 2.853404], [5.29788, 3.856374, 3.371614], [7.399177, 2.355778, 3.564706], [5.393686, 6.391582, 4.267062], [7.432025, 4.697498, 4.587784], [6.153545, 6.044402, 14.569336], [8.376806, 4.350318, 14.248614], [6.120697, 1.232805, 13.546257], [8.281, 6.885527, 13.353165], [6.201045, 3.847225, 12.834955], [8.299673, 2.353398, 12.4983], [6.173345, 6.365021, 11.889934], [8.310019, 4.861634, 11.62966], [6.162485, 1.802645, 11.013536], [8.298451, 0.255697, 10.739197], [6.174388, 4.350191, 10.139775], [8.295248, 2.81505, 9.847189], [6.171185, 6.909545, 9.247768], [8.307151, 5.362597, 8.973429], [6.159617, 2.303607, 8.357304], [8.296291, 0.800221, 8.097031], [6.169963, 4.811843, 7.488664], [8.268592, 3.318017, 7.15201], [6.188636, 0.279715, 6.6338], [8.348939, 5.932437, 6.440707], [6.09283, 2.814923, 5.738351], [8.316091, 1.120839, 5.417629]]}, "relaxed_by_dft_angstrom": {"symbols": ["Ru", "Ru", "Ru", "Ru", "Ru", "Ru", "Ru", "Ru", "Ru", "Ru", "Ru", "Ru", "Ru", "Ru", "Ru", "Ru", "Ru", "Ru", "Ru", "Ru", "Ru", "Ru", "Ru", "Ru", "Ru", "Ru", "Ru", "Ru", "Ru", "Ru", "Ru", "Ru", "Ru", "Ru", "Ru", "Ru", "Ru", "Ru", "Ru", "Ru", "Ru", "Ru", "Ru", "Ru", "Ru", "Ru", "Ru", "Ru", "Ru", "Ru", "Ru", "Ru", "Ru", "Ru", "Ru", "Ru", "Ru", "Ru", "Ru", "Ru", "Ru", "Ru", "Ru", "Ru", "Ru", "Ru", "Ru", "Ru", "Ru", "Ru", "Ru", "Ru", "Ru", "Ru", "Ru", "Ru", "Ru", "Ru", "Ru", "Ru", "Ru", "Ru", "Ru", "Ru", "Ru", "Ru", "Ru", "Ru"], "cell": [[8.5232, 0.0, 0.0], [0.0, 7.153318, 0.0], [1.70464, 0.0, 19.963102]], "positions": [[2.792939, 2.470579, 15.385663], [4.820038, 0.774963, 15.722525], [2.79721, 4.809615, 16.422747], [4.915034, 3.316141, 16.624051], [2.727698, 0.266132, 17.116726], [4.895806, 5.927528, 17.459346], [2.752251, 2.7919, 18.072593], [4.882865, 1.288611, 18.333454], [2.772863, 5.387952, 18.953972], [4.893718, 3.840813, 19.221853], [2.755332, 0.76991, 19.826138], [3.191104, 6.395331, 0.160826], [1.052719, 3.324428, 0.765111], [3.173573, 1.777289, 1.032992], [1.063571, 5.87663, 1.65351], [3.194185, 4.373341, 1.914371], [1.05063, 1.237713, 2.527618], [3.218738, 6.89911, 2.870238], [1.031402, 3.849101, 3.362913], [3.149226, 2.355627, 3.564217], [1.126398, 6.390279, 4.264439], [3.153497, 4.694662, 4.601301], [1.875017, 6.047238, 14.582852], [4.109518, 4.351622, 14.24599], [1.870746, 1.232956, 13.545768], [4.014522, 6.8928, 13.344464], [1.940258, 3.842791, 12.851789], [4.03375, 2.350869, 12.509169], [1.915705, 6.368559, 11.895922], [4.046691, 4.86527, 11.635061], [1.895093, 1.811293, 11.014543], [4.035839, 0.264154, 10.746662], [1.912624, 4.346569, 10.142377], [4.033812, 2.818672, 9.844587], [1.910598, 6.901087, 9.240302], [4.051343, 5.353948, 8.972421], [1.899745, 2.299971, 8.351903], [4.030731, 0.796682, 8.091042], [1.912686, 4.814372, 7.477795], [4.006178, 3.322451, 7.135175], [1.931914, 0.272442, 6.6425], [4.07569, 5.932286, 6.441196], [1.836918, 2.81362, 5.740974], [4.071419, 1.118003, 5.404112], [7.054539, 2.470579, 15.385663], [9.081638, 0.774963, 15.722525], [7.05881, 4.809615, 16.422747], [9.176634, 3.316141, 16.624051], [6.989298, 0.266132, 17.116726], [9.157406, 5.927528, 17.459346], [7.013851, 2.7919, 18.072593], [9.144465, 1.288611, 18.333454], [7.034463, 5.387952, 18.953972], [9.155318, 3.840813, 19.221853], [7.016932, 0.76991, 19.826138], [7.452704, 6.395331, 0.160826], [5.314319, 3.324428, 0.765111], [7.435173, 1.777289, 1.032992], [5.325171, 5.87663, 1.65351], [7.455785, 4.373341, 1.914371], [5.31223, 1.237713, 2.527618], [7.480338, 6.89911, 2.870238], [5.293002, 3.849101, 3.362913], [7.410826, 2.355627, 3.564217], [5.387998, 6.390279, 4.264439], [7.415097, 4.694662, 4.601301], [6.136617, 6.047238, 14.582852], [8.371118, 4.351622, 14.24599], [6.132346, 1.232956, 13.545768], [8.276122, 6.8928, 13.344464], [6.201858, 3.842791, 12.851789], [8.29535, 2.350869, 12.509169], [6.177305, 6.368559, 11.895922], [8.308291, 4.86527, 11.635061], [6.156693, 1.811293, 11.014543], [8.297439, 0.264154, 10.746662], [6.174224, 4.346569, 10.142377], [8.295412, 2.818672, 9.844587], [6.172198, 6.901087, 9.240302], [8.312943, 5.353948, 8.972421], [6.161345, 2.299971, 8.351903], [8.292331, 0.796682, 8.091042], [6.174286, 4.814372, 7.477795], [8.267778, 3.322451, 7.135175], [6.193514, 0.272442, 6.6425], [8.33729, 5.932286, 6.441196], [6.098518, 2.81362, 5.740974], [8.333019, 1.118003, 5.404112]]}}, {"cell": "Σ7(21-30) tilt boundary with one Ta", "site": "in place of one Ru, 0.2 Å from site 2, 10 neighbours at 2.58–2.92 Å and the next at 3.44", "energy_from_the_grain_eV": -0.303, "k_mesh": [4, 5, 2], "energy_eV": -522422.1149897114, "stress_GPa": [[-2.8322, -0.1427, 0.2587], [-0.1427, -2.292, 0.4275], [0.2587, 0.4275, -0.6535]], "total_site_moment_bohr_magnetons": 0.0, "start_made_by": "relaxation in the learned potential PET-OMat", "start_angstrom": {"symbols": ["Ru", "Ru", "Ru", "Ru", "Ru", "Ru", "Ru", "Ru", "Ru", "Ru", "Ru", "Ru", "Ru", "Ru", "Ru", "Ru", "Ru", "Ru", "Ru", "Ru", "Ru", "Ru", "Ru", "Ru", "Ru", "Ru", "Ru", "Ru", "Ru", "Ru", "Ru", "Ru", "Ru", "Ru", "Ru", "Ru", "Ru", "Ru", "Ru", "Ru", "Ru", "Ru", "Ta", "Ru", "Ru", "Ru", "Ru", "Ru", "Ru", "Ru", "Ru", "Ru", "Ru", "Ru", "Ru", "Ru", "Ru", "Ru", "Ru", "Ru", "Ru", "Ru", "Ru", "Ru", "Ru", "Ru", "Ru", "Ru", "Ru", "Ru", "Ru", "Ru", "Ru", "Ru", "Ru", "Ru", "Ru", "Ru", "Ru", "Ru", "Ru", "Ru", "Ru", "Ru", "Ru", "Ru", "Ru", "Ru"], "cell": [[8.5232, 0.0, 0.0], [0.0, 7.153318, 0.0], [1.70464, 0.0, 19.963102]], "positions": [[2.806903, 2.481042, 15.38264], [4.832273, 0.794116, 15.729701], [2.820703, 4.826682, 16.425788], [4.934109, 3.335922, 16.623029], [2.747225, 0.287478, 17.121908], [4.919488, 5.949559, 17.459864], [2.774775, 2.815202, 18.064371], [4.907578, 1.315196, 18.33437], [2.798859, 5.413624, 18.951153], [4.922704, 3.865706, 19.216801], [2.783269, 0.797032, 19.824087], [3.221403, 6.427207, 0.155042], [1.083578, 3.352729, 0.743136], [3.205048, 1.803933, 1.033897], [1.093076, 5.927939, 1.631287], [3.225299, 4.411751, 1.900715], [1.09359, 1.27539, 2.543359], [3.245794, 6.931766, 2.879828], [1.057679, 3.898055, 3.290492], [3.230571, 2.392704, 3.555788], [1.133344, 6.414317, 4.266845], [3.156783, 4.752965, 4.605846], [1.856345, 6.040699, 14.598295], [4.104324, 4.352322, 14.247024], [1.862208, 1.221048, 13.553366], [3.998005, 6.884032, 13.359643], [1.925725, 3.82934, 12.869407], [4.016236, 2.337412, 12.523527], [1.896534, 6.353908, 11.914662], [4.026483, 4.849751, 11.648755], [1.873629, 1.794129, 11.022689], [4.014673, 0.247026, 10.763255], [1.891339, 4.325798, 10.159684], [4.009561, 2.802985, 9.858545], [1.883868, 6.875468, 9.264779], [4.029323, 5.331906, 8.997643], [1.876429, 2.273355, 8.369632], [3.992542, 0.779025, 8.100349], [1.901335, 4.818163, 7.500704], [3.965836, 3.293931, 7.112997], [1.89752, 0.231584, 6.657393], [4.073519, 5.905688, 6.466972], [1.667883, 2.739084, 5.622337], [4.052711, 1.089905, 5.401051], [7.066934, 2.479888, 15.385688], [9.09425, 0.794186, 15.728764], [7.081373, 4.825693, 16.428381], [9.19485, 3.335698, 16.621142], [7.009285, 0.286144, 17.122302], [9.180161, 5.94911, 17.458739], [7.036797, 2.813682, 18.070272], [9.168322, 1.315225, 18.333807], [7.059408, 5.411587, 18.954949], [9.180017, 3.864413, 19.216288], [7.046233, 0.797226, 19.826801], [7.477241, 6.425103, 0.154036], [5.343621, 3.347662, 0.764219], [7.468535, 1.803972, 1.038278], [5.354086, 5.911368, 1.652413], [7.479203, 4.408437, 1.890603], [5.363954, 1.256871, 2.532186], [7.508392, 6.924743, 2.871196], [5.333118, 3.887318, 3.363424], [7.468436, 2.387619, 3.575027], [5.417315, 6.40418, 4.276799], [7.458676, 4.70032, 4.590949], [6.117713, 6.040848, 14.600173], [8.363421, 4.352715, 14.248634], [6.120348, 1.222217, 13.556757], [8.259218, 6.88448, 13.361579], [6.187176, 3.827099, 12.866688], [8.278707, 2.336524, 12.529398], [6.158414, 6.353067, 11.915993], [8.289653, 4.848975, 11.649773], [6.133165, 1.795192, 11.029497], [8.274546, 0.248782, 10.768148], [6.149356, 4.326437, 10.162907], [8.27037, 2.795551, 9.867103], [6.145373, 6.882444, 9.265611], [8.286742, 5.329111, 8.99894], [6.119232, 2.26822, 8.372474], [8.2717, 0.773143, 8.110138], [6.141191, 4.792833, 7.505802], [8.212929, 3.298414, 7.18368], [6.151657, 0.238842, 6.694591], [8.317744, 5.876388, 6.474919], [6.083773, 2.805371, 5.73969], [8.216192, 1.029378, 5.424233]]}, "relaxed_by_dft_angstrom": {"symbols": ["Ru", "Ru", "Ru", "Ru", "Ru", "Ru", "Ru", "Ru", "Ru", "Ru", "Ru", "Ru", "Ru", "Ru", "Ru", "Ru", "Ru", "Ru", "Ru", "Ru", "Ru", "Ru", "Ru", "Ru", "Ru", "Ru", "Ru", "Ru", "Ru", "Ru", "Ru", "Ru", "Ru", "Ru", "Ru", "Ru", "Ru", "Ru", "Ru", "Ru", "Ru", "Ru", "Ta", "Ru", "Ru", "Ru", "Ru", "Ru", "Ru", "Ru", "Ru", "Ru", "Ru", "Ru", "Ru", "Ru", "Ru", "Ru", "Ru", "Ru", "Ru", "Ru", "Ru", "Ru", "Ru", "Ru", "Ru", "Ru", "Ru", "Ru", "Ru", "Ru", "Ru", "Ru", "Ru", "Ru", "Ru", "Ru", "Ru", "Ru", "Ru", "Ru", "Ru", "Ru", "Ru", "Ru", "Ru", "Ru"], "cell": [[8.5232, 0.0, 0.0], [0.0, 7.153318, 0.0], [1.70464, 0.0, 19.963102]], "positions": [[2.800602, 2.47991, 15.385428], [4.831223, 0.791486, 15.729036], [2.822885, 4.825958, 16.426882], [4.930022, 3.332443, 16.62084], [2.743891, 0.283047, 17.121344], [4.91566, 5.946573, 17.459546], [2.772957, 2.813232, 18.06515], [4.904503, 1.310594, 18.332336], [2.797471, 5.411561, 18.952143], [4.919446, 3.862472, 19.219391], [2.778825, 0.79402, 19.824219], [3.219763, 6.421694, 0.156881], [1.084227, 3.347749, 0.745982], [3.199297, 1.803116, 1.034746], [1.088018, 5.915381, 1.633227], [3.224372, 4.407743, 1.90478], [1.08799, 1.266661, 2.533751], [3.238945, 6.923117, 2.869852], [1.04531, 3.894329, 3.293722], [3.219489, 2.382291, 3.557478], [1.131875, 6.413045, 4.266896], [3.147599, 4.756767, 4.617247], [1.860037, 6.041276, 14.595629], [4.105259, 4.352856, 14.247555], [1.861068, 1.221687, 13.551876], [4.003008, 6.88493, 13.360448], [1.929316, 3.8313, 12.871298], [4.01901, 2.339918, 12.525923], [1.899559, 6.354901, 11.914423], [4.026728, 4.854528, 11.646112], [1.87603, 1.797696, 11.024801], [4.018829, 0.251305, 10.763312], [1.894327, 4.325973, 10.153294], [4.012245, 2.805949, 9.854844], [1.890732, 6.886371, 9.258102], [4.028838, 5.34049, 8.996498], [1.878601, 2.273795, 8.374176], [4.00196, 0.781165, 8.097399], [1.911507, 4.82787, 7.48593], [3.976453, 3.296381, 7.134015], [1.899466, 0.248115, 6.642283], [4.08464, 5.910891, 6.463468], [1.669694, 2.746808, 5.62353], [4.06665, 1.100838, 5.397088], [7.062057, 2.480029, 15.389676], [9.094291, 0.793144, 15.727087], [7.082147, 4.825477, 16.430273], [9.190465, 3.333284, 16.620013], [7.007374, 0.283696, 17.120782], [9.176654, 5.945821, 17.456823], [7.033602, 2.811102, 18.072398], [9.166291, 1.310976, 18.3319], [7.057829, 5.409604, 18.956599], [9.177844, 3.860943, 19.216066], [7.041356, 0.794872, 19.825164], [7.477117, 6.419074, 0.153754], [5.343468, 3.343986, 0.768021], [7.462328, 1.800395, 1.036202], [5.349172, 5.904814, 1.653126], [7.47158, 4.40219, 1.890954], [5.358341, 1.250119, 2.52043], [7.502633, 6.918631, 2.866076], [5.327303, 3.8835, 3.370745], [7.460875, 2.375238, 3.569473], [5.418513, 6.405063, 4.27262], [7.461692, 4.692944, 4.593583], [6.122827, 6.040455, 14.597316], [8.365014, 4.353571, 14.249474], [6.12052, 1.224175, 13.558633], [8.262868, 6.885099, 13.361498], [6.189669, 3.830388, 12.867961], [8.279711, 2.340309, 12.529725], [6.162362, 6.353545, 11.914527], [8.29259, 4.852536, 11.64741], [6.134552, 1.798802, 11.033894], [8.280269, 0.254885, 10.770984], [6.152756, 4.331185, 10.159687], [8.273882, 2.798313, 9.86599], [6.15268, 6.884478, 9.26893], [8.295733, 5.332119, 8.994106], [6.11915, 2.268278, 8.37469], [8.279765, 0.776957, 8.108386], [6.141922, 4.792335, 7.512667], [8.224105, 3.301917, 7.191641], [6.151603, 0.245003, 6.697678], [8.322507, 5.878307, 6.473442], [6.087009, 2.820665, 5.749004], [8.196153, 1.036895, 5.433357]]}}, {"cell": "Σ7(21-30) tilt boundary with one Ta", "site": "in place of one Ru, 0.1 Å from site 6, 12 neighbours at 2.57–3.02 Å and the next at 3.68", "energy_from_the_grain_eV": -0.036, "k_mesh": [4, 5, 2], "energy_eV": -522421.84581348085, "stress_GPa": [[-2.9596, 0.038, -0.0864], [0.038, -2.4849, 0.2984], [-0.0864, 0.2984, -0.7625]], "total_site_moment_bohr_magnetons": 0.0, "start_made_by": "relaxation in the learned potential PET-OMat", "start_angstrom": {"symbols": ["Ru", "Ru", "Ru", "Ru", "Ru", "Ru", "Ru", "Ru", "Ru", "Ru", "Ru", "Ru", "Ru", "Ru", "Ru", "Ru", "Ru", "Ru", "Ru", "Ru", "Ru", "Ru", "Ru", "Ru", "Ru", "Ru", "Ru", "Ru", "Ru", "Ru", "Ru", "Ru", "Ru", "Ru", "Ru", "Ru", "Ru", "Ru", "Ru", "Ru", "Ru", "Ru", "Ru", "Ru", "Ru", "Ru", "Ru", "Ru", "Ru", "Ru", "Ru", "Ru", "Ru", "Ru", "Ru", "Ru", "Ru", "Ru", "Ru", "Ru", "Ru", "Ru", "Ru", "Ru", "Ru", "Ru", "Ru", "Ru", "Ru", "Ru", "Ta", "Ru", "Ru", "Ru", "Ru", "Ru", "Ru", "Ru", "Ru", "Ru", "Ru", "Ru", "Ru", "Ru", "Ru", "Ru", "Ru", "Ru"], "cell": [[8.5232, 0.0, 0.0], [0.0, 7.153318, 0.0], [1.70464, 0.0, 19.963102]], "positions": [[2.773045, 2.458793, 15.400378], [4.804567, 0.779007, 15.732252], [2.775177, 4.797934, 16.44372], [4.900889, 3.302553, 16.628756], [2.716743, 0.253355, 17.127922], [4.884781, 5.916215, 17.466068], [2.744463, 2.778117, 18.091505], [4.871871, 1.274767, 18.347491], [2.763027, 5.377263, 18.962964], [4.883816, 3.830528, 19.229627], [2.74619, 0.757404, 19.838787], [3.181978, 6.38404, 0.16999], [1.044696, 3.314732, 0.775392], [3.164701, 1.766165, 1.041092], [1.055911, 5.86656, 1.662514], [3.186823, 4.364032, 1.922228], [1.043217, 1.228247, 2.536303], [3.212797, 6.891188, 2.876068], [1.025594, 3.842288, 3.370343], [3.138795, 2.349193, 3.567046], [1.123184, 6.383403, 4.269198], [3.149918, 4.690871, 4.607898], [1.895831, 6.082234, 14.589443], [4.057326, 4.391952, 14.281187], [1.87738, 1.248227, 13.544554], [4.032497, 6.905664, 13.34341], [1.949868, 3.855487, 12.826366], [4.020819, 2.350008, 12.507783], [1.927212, 6.391149, 11.894795], [4.042122, 4.888064, 11.626052], [1.904545, 1.826006, 10.997586], [4.04255, 0.28189, 10.741017], [1.921912, 4.356563, 10.12504], [4.041137, 2.834879, 9.84386], [1.916987, 6.912891, 9.234836], [4.057263, 5.367697, 8.964686], [1.907179, 2.312611, 8.348895], [4.038078, 0.809707, 8.08804], [1.9187, 4.827155, 7.467549], [4.01089, 3.335471, 7.130758], [1.938958, 0.281757, 6.638806], [4.077733, 5.945938, 6.438034], [1.840262, 2.816722, 5.744276], [4.08152, 1.127969, 5.401838], [7.069748, 2.435214, 15.415057], [9.079058, 0.763974, 15.734689], [7.035579, 4.780356, 16.431547], [9.171597, 3.302971, 16.660633], [6.981802, 0.250212, 17.138906], [9.143203, 5.912051, 17.468098], [7.002078, 2.774414, 18.090674], [9.136507, 1.274193, 18.349327], [7.024063, 5.374335, 18.9592], [9.144814, 3.829123, 19.238903], [7.007709, 0.757438, 19.838626], [7.443103, 6.383264, 0.171289], [5.304269, 3.313971, 0.775585], [7.426492, 1.7666, 1.042511], [5.317201, 5.866008, 1.660879], [7.448469, 4.364366, 1.924484], [5.304926, 1.228232, 2.536279], [7.474166, 6.891032, 2.877637], [5.286618, 3.842055, 3.369376], [7.400292, 2.349549, 3.567814], [5.383704, 6.383482, 4.268198], [7.410749, 4.691274, 4.60867], [6.170735, 6.106245, 14.618357], [8.431251, 4.365674, 14.297056], [6.135819, 1.255066, 13.548643], [8.2912, 6.896724, 13.343527], [6.226497, 3.90718, 12.984227], [8.327095, 2.346789, 12.497334], [6.186568, 6.401997, 11.891327], [8.333422, 4.884714, 11.624072], [6.16253, 1.832458, 10.998113], [8.308241, 0.28118, 10.741595], [6.179129, 4.353503, 10.110838], [8.302054, 2.833767, 9.843272], [6.17936, 6.916108, 9.238382], [8.321003, 5.365459, 8.966083], [6.168435, 2.316307, 8.348826], [8.298505, 0.810044, 8.087261], [6.181135, 4.829627, 7.472954], [8.27364, 3.335214, 7.130146], [6.200137, 0.282944, 6.634955], [8.339106, 5.946197, 6.438656], [6.099999, 2.81745, 5.743451], [8.343942, 1.127912, 5.40183]]}, "relaxed_by_dft_angstrom": {"symbols": ["Ru", "Ru", "Ru", "Ru", "Ru", "Ru", "Ru", "Ru", "Ru", "Ru", "Ru", "Ru", "Ru", "Ru", "Ru", "Ru", "Ru", "Ru", "Ru", "Ru", "Ru", "Ru", "Ru", "Ru", "Ru", "Ru", "Ru", "Ru", "Ru", "Ru", "Ru", "Ru", "Ru", "Ru", "Ru", "Ru", "Ru", "Ru", "Ru", "Ru", "Ru", "Ru", "Ru", "Ru", "Ru", "Ru", "Ru", "Ru", "Ru", "Ru", "Ru", "Ru", "Ru", "Ru", "Ru", "Ru", "Ru", "Ru", "Ru", "Ru", "Ru", "Ru", "Ru", "Ru", "Ru", "Ru", "Ru", "Ru", "Ru", "Ru", "Ta", "Ru", "Ru", "Ru", "Ru", "Ru", "Ru", "Ru", "Ru", "Ru", "Ru", "Ru", "Ru", "Ru", "Ru", "Ru", "Ru", "Ru"], "cell": [[8.5232, 0.0, 0.0], [0.0, 7.153318, 0.0], [1.70464, 0.0, 19.963102]], "positions": [[2.782154, 2.4537, 15.411603], [4.806768, 0.764106, 15.738873], [2.773568, 4.800271, 16.4412], [4.904377, 3.3003, 16.631108], [2.721239, 0.250686, 17.137495], [4.88351, 5.914269, 17.474503], [2.747035, 2.776761, 18.097454], [4.877565, 1.27542, 18.351419], [2.765921, 5.374914, 18.963217], [4.881072, 3.830429, 19.233797], [2.745199, 0.758462, 19.840921], [3.183353, 6.38273, 0.171661], [1.04483, 3.313985, 0.778224], [3.164111, 1.765596, 1.04312], [1.054444, 5.86661, 1.662537], [3.186339, 4.364549, 1.922703], [1.042738, 1.229219, 2.539135], [3.210926, 6.891249, 2.875456], [1.027443, 3.843176, 3.373421], [3.137689, 2.349674, 3.567786], [1.121483, 6.382205, 4.269017], [3.152477, 4.692337, 4.603214], [1.896359, 6.081784, 14.591667], [4.068384, 4.387372, 14.278957], [1.872461, 1.262919, 13.556677], [4.039155, 6.90363, 13.34858], [1.943821, 3.86159, 12.814872], [4.016532, 2.347434, 12.494667], [1.925965, 6.393362, 11.90157], [4.036432, 4.892466, 11.620425], [1.902963, 1.825978, 10.994912], [4.042211, 0.285368, 10.741826], [1.922721, 4.355867, 10.123991], [4.041048, 2.83524, 9.843281], [1.91511, 6.910201, 9.234743], [4.061168, 5.364606, 8.960839], [1.908631, 2.310609, 8.346466], [4.037972, 0.809533, 8.089306], [1.918423, 4.825377, 7.461462], [4.012517, 3.337896, 7.129282], [1.939086, 0.282753, 6.641283], [4.079966, 5.946177, 6.436712], [1.841376, 2.815048, 5.74341], [4.079586, 1.127828, 5.403065], [7.068488, 2.427636, 15.425281], [9.07704, 0.760733, 15.741698], [7.034773, 4.783186, 16.433869], [9.172644, 3.301392, 16.66077], [6.985005, 0.246645, 17.147239], [9.140612, 5.915166, 17.473646], [7.00161, 2.775385, 18.097535], [9.138907, 1.278573, 18.351092], [7.027355, 5.372494, 18.963937], [9.143697, 3.829306, 19.240752], [7.007086, 0.755837, 19.839983], [7.444368, 6.383708, 0.173135], [5.305204, 3.314634, 0.778032], [7.424892, 1.767254, 1.044641], [5.31588, 5.86419, 1.663713], [7.449431, 4.366031, 1.926177], [5.305628, 1.228234, 2.542224], [7.472507, 6.891464, 2.877601], [5.286669, 3.840026, 3.371878], [7.401347, 2.351276, 3.568466], [5.381331, 6.379619, 4.269485], [7.410404, 4.694515, 4.606768], [6.187175, 6.094699, 14.601091], [8.412353, 4.364176, 14.296032], [6.130754, 1.257821, 13.556813], [8.291827, 6.90608, 13.341639], [6.205523, 3.905703, 12.934039], [8.331155, 2.349314, 12.480204], [6.185847, 6.408089, 11.888064], [8.334255, 4.890631, 11.624566], [6.163532, 1.833091, 10.99743], [8.306236, 0.283309, 10.739849], [6.181129, 4.356264, 10.108679], [8.300385, 2.836069, 9.843186], [6.178128, 6.913814, 9.235557], [8.32078, 5.362495, 8.962381], [6.168936, 2.31851, 8.35161], [8.296077, 0.810773, 8.087021], [6.18297, 4.830136, 7.462744], [8.274031, 3.337611, 7.126075], [6.199253, 0.284852, 6.632215], [8.343933, 5.947025, 6.438248], [6.099791, 2.813566, 5.742471], [8.343829, 1.128354, 5.40195]]}}, {"cell": "Σ7(21-30) tilt boundary with one Ta", "site": "in place of one Ru, 0.2 Å from site 3, 11 neighbours at 2.44–3.11 Å and the next at 3.44", "energy_from_the_grain_eV": -0.001, "k_mesh": [4, 5, 2], "energy_eV": -522421.80089805764, "stress_GPa": [[-3.0421, -0.0191, -0.6519], [-0.0191, -2.1162, 0.0247], [-0.6519, 0.0247, -1.1668]], "total_site_moment_bohr_magnetons": 0.0, "start_made_by": "relaxation in the learned potential PET-OMat", "start_angstrom": {"symbols": ["Ru", "Ru", "Ru", "Ru", "Ru", "Ru", "Ru", "Ru", "Ru", "Ru", "Ru", "Ru", "Ru", "Ru", "Ru", "Ru", "Ru", "Ru", "Ru", "Ru", "Ru", "Ru", "Ru", "Ru", "Ru", "Ru", "Ru", "Ru", "Ru", "Ru", "Ru", "Ru", "Ru", "Ru", "Ru", "Ru", "Ru", "Ru", "Ru", "Ru", "Ru", "Ru", "Ru", "Ru", "Ru", "Ru", "Ru", "Ru", "Ru", "Ru", "Ru", "Ru", "Ru", "Ru", "Ru", "Ru", "Ru", "Ru", "Ru", "Ru", "Ru", "Ru", "Ru", "Ru", "Ru", "Ta", "Ru", "Ru", "Ru", "Ru", "Ru", "Ru", "Ru", "Ru", "Ru", "Ru", "Ru", "Ru", "Ru", "Ru", "Ru", "Ru", "Ru", "Ru", "Ru", "Ru", "Ru", "Ru"], "cell": [[8.5232, 0.0, 0.0], [0.0, 7.153318, 0.0], [1.70464, 0.0, 19.963102]], "positions": [[2.785662, 2.47598, 15.38936], [4.809555, 0.777694, 15.718678], [2.785214, 4.805952, 16.425132], [4.903258, 3.312425, 16.624338], [2.713857, 0.265037, 17.110813], [4.880978, 5.92636, 17.450781], [2.736384, 2.78673, 18.069754], [4.864276, 1.283313, 18.329184], [2.751929, 5.387485, 18.947848], [4.872487, 3.841942, 19.212052], [2.733594, 0.765552, 19.817003], [3.167956, 6.387123, 0.15889], [1.03233, 3.323025, 0.75559], [3.147509, 1.777924, 1.019765], [1.029656, 5.86114, 1.655474], [3.164957, 4.364569, 1.904591], [1.024864, 1.242635, 2.511874], [3.178471, 6.892895, 2.818419], [1.003822, 3.838759, 3.369059], [3.118126, 2.337213, 3.576065], [1.124381, 6.405633, 4.263596], [3.138979, 4.695504, 4.585453], [1.88608, 6.055083, 14.589993], [4.120008, 4.355487, 14.259722], [1.88547, 1.234175, 13.552848], [4.027754, 6.894714, 13.352394], [1.956511, 3.845892, 12.872043], [4.049872, 2.354678, 12.523447], [1.935287, 6.371194, 11.907415], [4.065869, 4.866469, 11.650628], [1.917901, 1.814613, 11.029904], [4.059025, 0.266185, 10.758637], [1.940614, 4.348071, 10.166843], [4.060481, 2.821275, 9.860584], [1.934088, 6.905293, 9.25724], [4.079733, 5.359915, 8.989361], [1.934124, 2.307181, 8.37483], [4.063862, 0.798531, 8.109061], [1.958127, 4.811528, 7.523987], [4.041859, 3.328509, 7.145831], [1.973718, 0.307604, 6.66024], [4.078021, 5.939463, 6.436051], [1.835709, 2.840379, 5.768936], [4.082063, 1.158255, 5.428487], [7.048873, 2.474216, 15.388018], [9.074203, 0.779151, 15.719227], [7.044733, 4.804889, 16.424244], [9.166053, 3.315038, 16.62814], [6.974128, 0.26456, 17.107286], [9.142679, 5.927944, 17.447048], [6.994797, 2.785422, 18.066435], [9.126328, 1.284006, 18.324499], [7.014886, 5.386529, 18.944831], [9.13575, 3.837616, 19.21668], [6.994242, 0.767095, 19.814093], [7.429211, 6.389796, 0.154171], [5.286353, 3.325569, 0.746745], [7.411598, 1.782757, 1.011098], [5.304254, 5.858603, 1.658139], [7.431245, 4.36034, 1.892435], [5.277008, 1.243389, 2.496555], [7.452125, 6.918609, 2.833896], [5.252223, 3.83327, 3.339169], [7.377306, 2.312904, 3.564691], [5.30918, 6.422442, 4.23517], [7.342762, 4.825029, 4.65586], [6.146284, 6.055998, 14.589058], [8.379614, 4.35734, 14.26201], [6.144393, 1.235242, 13.552027], [8.289411, 6.895448, 13.355235], [6.216595, 3.846201, 12.865573], [8.312754, 2.355098, 12.527784], [6.19547, 6.370712, 11.908127], [8.32947, 4.866963, 11.656528], [6.176621, 1.812362, 11.03055], [8.318998, 0.269524, 10.766403], [6.193182, 4.344737, 10.167366], [8.31704, 2.822409, 9.869622], [6.19692, 6.899056, 9.252739], [8.332417, 5.345802, 9.016986], [6.185932, 2.297517, 8.367078], [8.316014, 0.814917, 8.118021], [6.199655, 4.822824, 7.488561], [8.296321, 3.334153, 7.188379], [6.217553, 0.243622, 6.648301], [8.426821, 5.962556, 6.5291], [6.154982, 2.783548, 5.748319], [8.35809, 1.128752, 5.427225]]}, "relaxed_by_dft_angstrom": {"symbols": ["Ru", "Ru", "Ru", "Ru", "Ru", "Ru", "Ru", "Ru", "Ru", "Ru", "Ru", "Ru", "Ru", "Ru", "Ru", "Ru", "Ru", "Ru", "Ru", "Ru", "Ru", "Ru", "Ru", "Ru", "Ru", "Ru", "Ru", "Ru", "Ru", "Ru", "Ru", "Ru", "Ru", "Ru", "Ru", "Ru", "Ru", "Ru", "Ru", "Ru", "Ru", "Ru", "Ru", "Ru", "Ru", "Ru", "Ru", "Ru", "Ru", "Ru", "Ru", "Ru", "Ru", "Ru", "Ru", "Ru", "Ru", "Ru", "Ru", "Ru", "Ru", "Ru", "Ru", "Ru", "Ru", "Ta", "Ru", "Ru", "Ru", "Ru", "Ru", "Ru", "Ru", "Ru", "Ru", "Ru", "Ru", "Ru", "Ru", "Ru", "Ru", "Ru", "Ru", "Ru", "Ru", "Ru", "Ru", "Ru"], "cell": [[8.5232, 0.0, 0.0], [0.0, 7.153318, 0.0], [1.70464, 0.0, 19.963102]], "positions": [[2.781649, 2.475919, 15.393115], [4.809277, 0.778918, 15.718175], [2.786667, 4.806597, 16.426691], [4.902449, 3.312626, 16.622633], [2.715422, 0.26828, 17.110112], [4.881771, 5.929168, 17.44773], [2.7368, 2.787048, 18.073941], [4.866891, 1.286709, 18.327251], [2.754939, 5.39022, 18.947626], [4.873023, 3.846085, 19.210018], [2.735458, 0.767259, 19.816141], [3.170073, 6.389903, 0.154631], [1.032333, 3.326186, 0.756381], [3.145974, 1.783877, 1.021206], [1.031908, 5.861377, 1.654146], [3.169435, 4.368924, 1.899476], [1.023565, 1.243511, 2.513303], [3.17764, 6.900053, 2.802766], [1.014843, 3.839907, 3.369489], [3.122877, 2.341928, 3.578653], [1.132069, 6.415878, 4.262879], [3.14866, 4.703803, 4.577969], [1.88665, 6.051677, 14.589279], [4.120528, 4.353779, 14.260557], [1.887307, 1.230459, 13.554072], [4.028128, 6.890558, 13.352913], [1.954022, 3.845176, 12.873935], [4.04866, 2.353607, 12.524841], [1.933447, 6.367838, 11.906385], [4.063662, 4.863998, 11.651502], [1.912625, 1.813023, 11.032425], [4.058581, 0.265384, 10.76096], [1.939224, 4.345486, 10.16751], [4.058106, 2.817433, 9.860379], [1.934288, 6.903219, 9.257514], [4.076066, 5.356099, 8.996073], [1.934102, 2.297586, 8.378083], [4.06428, 0.78813, 8.112459], [1.957254, 4.8103, 7.532883], [4.03714, 3.325088, 7.149052], [1.974245, 0.305913, 6.65857], [4.094072, 5.923938, 6.439178], [1.828754, 2.853667, 5.770125], [4.058037, 1.149424, 5.434289], [7.046389, 2.474509, 15.389187], [9.075575, 0.781454, 15.718516], [7.044429, 4.80543, 16.425049], [9.16534, 3.314579, 16.627627], [6.976135, 0.268072, 17.10311], [9.143045, 5.930499, 17.441415], [6.99627, 2.786288, 18.068346], [9.127699, 1.285799, 18.324802], [7.018455, 5.390593, 18.94248], [9.136291, 3.841251, 19.215513], [6.994017, 0.769053, 19.814693], [7.43337, 6.392398, 0.15432], [5.291058, 3.328858, 0.746363], [7.413034, 1.788521, 1.011739], [5.302472, 5.860049, 1.65031], [7.43005, 4.366174, 1.891043], [5.285882, 1.248697, 2.491472], [7.447976, 6.913216, 2.81551], [5.255809, 3.837862, 3.343519], [7.385728, 2.315131, 3.571431], [5.302036, 6.429906, 4.23521], [7.341444, 4.829104, 4.648833], [6.147875, 6.054426, 14.587787], [8.380545, 4.35642, 14.262079], [6.14315, 1.231811, 13.551504], [8.289022, 6.892878, 13.355868], [6.215279, 3.845536, 12.866723], [8.312233, 2.352912, 12.53374], [6.194366, 6.365428, 11.907685], [8.327122, 4.866527, 11.657122], [6.174339, 1.809166, 11.030692], [8.319018, 0.266313, 10.767833], [6.191753, 4.340483, 10.167277], [8.315382, 2.816686, 9.869637], [6.196677, 6.897273, 9.255779], [8.331593, 5.342956, 9.015936], [6.180151, 2.294865, 8.365958], [8.306975, 0.809641, 8.114467], [6.192866, 4.813395, 7.499018], [8.296174, 3.332942, 7.208451], [6.21471, 0.242826, 6.640742], [8.43629, 5.956451, 6.519247], [6.147616, 2.783808, 5.746557], [8.360352, 1.137192, 5.43372]]}}, {"cell": "clean (11-22) twin boundary", "k_mesh": [5, 5, 2], "energy_eV": -471251.61963105586, "stress_GPa": [[1.8758, 0.0, -0.0], [0.0, 1.0378, 0.0626], [-0.0, 0.0626, -0.0302]], "total_site_moment_bohr_magnetons": 0.0, "start_made_by": "relaxation in the learned potential PET-OMat", "start_angstrom": {"symbols": ["Ru", "Ru", "Ru", "Ru", "Ru", "Ru", "Ru", "Ru", "Ru", "Ru", "Ru", "Ru", "Ru", "Ru", "Ru", "Ru", "Ru", "Ru", "Ru", "Ru", "Ru", "Ru", "Ru", "Ru", "Ru", "Ru", "Ru", "Ru", "Ru", "Ru", "Ru", "Ru", "Ru", "Ru", "Ru", "Ru", "Ru", "Ru", "Ru", "Ru", "Ru", "Ru", "Ru", "Ru", "Ru", "Ru", "Ru", "Ru", "Ru", "Ru", "Ru", "Ru", "Ru", "Ru", "Ru", "Ru", "Ru", "Ru", "Ru", "Ru", "Ru", "Ru", "Ru", "Ru", "Ru", "Ru", "Ru", "Ru", "Ru", "Ru", "Ru", "Ru", "Ru", "Ru", "Ru", "Ru", "Ru", "Ru", "Ru", "Ru"], "cell": [[4.682946, 5.046903, -0.0], [-4.682946, 5.046903, -0.0], [0.0, -1.429956, 23.09771]], "positions": [[1.936356, 5.600171, 18.012226], [-1.932537, 3.076719, 18.012226], [-0.398132, -0.16113, 19.093845], [0.40195, 2.362321, 19.093845], [1.94678, 4.169196, 20.263036], [-1.942961, 1.645745, 20.263036], [-0.384989, 3.447389, 21.38852], [0.388808, 0.923937, 21.38852], [-2.73082, 2.715819, 22.542495], [2.734638, 5.239271, 22.542495], [-0.389347, 8.474634, 0.574299], [0.393165, 5.951182, 0.574299], [1.956483, 2.696162, 1.728274], [-1.952665, 5.219613, 1.728274], [-0.394693, 7.021257, 2.853759], [-4.284434, 4.497806, 2.853759], [-2.739604, 6.30468, 4.02295], [2.743423, 3.781229, 4.02295], [-0.405117, 5.590282, 5.104569], [0.408935, 8.113734, 5.104569], [-0.401537, 6.307587, 16.762403], [0.405355, 3.784136, 16.762403], [1.936608, 5.595296, 15.511534], [2.750156, 3.071845, 15.511534], [-0.398147, 4.881123, 14.43096], [0.401965, 2.357672, 14.43096], [1.9464, 4.161735, 13.259635], [-1.942581, 1.638284, 13.259635], [-0.386938, 3.440941, 12.138965], [0.390757, 5.964393, 12.138965], [1.954535, 2.702609, 10.977829], [2.73223, 5.22606, 10.977829], [-0.395073, 1.981815, 9.85716], [0.398891, 4.505266, 9.85716], [1.943326, 6.30933, 8.685835], [2.743438, 3.785878, 8.685835], [-0.404865, 5.595157, 7.605261], [0.408683, 3.071705, 7.605261], [1.939936, 4.882866, 6.354392], [-1.936118, 7.406317, 6.354392], [-2.74659, 5.600171, 18.012226], [2.750408, 3.076719, 18.012226], [-0.398132, 4.885773, 19.093845], [0.40195, 7.409224, 19.093845], [-2.736166, 4.169196, 20.263036], [-1.942961, 6.692647, 20.263036], [4.297956, 3.447389, 21.38852], [0.388808, 5.97084, 21.38852], [1.952126, 2.715819, 22.542495], [-1.948308, 5.239271, 22.542495], [-0.389347, 3.427731, 0.574299], [0.393165, 0.904279, 0.574299], [1.956483, 7.743064, 1.728274], [2.730281, 5.219613, 1.728274], [-0.394693, 1.974354, 2.853759], [0.398511, 4.497806, 2.853759], [1.943341, 6.30468, 4.02295], [-1.939523, 3.781229, 4.02295], [-0.405117, 0.54338, 5.104569], [0.408935, 3.066831, 5.104569], [-0.401537, 1.260684, 16.762403], [-4.277591, 3.784136, 16.762403], [-2.746338, 5.595296, 15.511534], [-1.93279, 3.071845, 15.511534], [-0.398147, -0.16578, 14.43096], [0.401965, 7.404574, 14.43096], [-2.736546, 4.161735, 13.259635], [-1.942581, 6.685187, 13.259635], [-0.386938, 8.487844, 12.138965], [0.390757, 0.91749, 12.138965], [-2.728411, 2.702609, 10.977829], [-1.950716, 5.22606, 10.977829], [-0.395073, 7.028718, 9.85716], [-4.284054, 4.505266, 9.85716], [-2.73962, 6.30933, 8.685835], [-1.939508, 3.785878, 8.685835], [-0.404865, 0.548254, 7.605261], [0.408683, 8.118608, 7.605261], [-2.743009, 4.882866, 6.354392], [-1.936118, 2.359414, 6.354392]]}, "relaxed_by_dft_angstrom": {"symbols": ["Ru", "Ru", "Ru", "Ru", "Ru", "Ru", "Ru", "Ru", "Ru", "Ru", "Ru", "Ru", "Ru", "Ru", "Ru", "Ru", "Ru", "Ru", "Ru", "Ru", "Ru", "Ru", "Ru", "Ru", "Ru", "Ru", "Ru", "Ru", "Ru", "Ru", "Ru", "Ru", "Ru", "Ru", "Ru", "Ru", "Ru", "Ru", "Ru", "Ru", "Ru", "Ru", "Ru", "Ru", "Ru", "Ru", "Ru", "Ru", "Ru", "Ru", "Ru", "Ru", "Ru", "Ru", "Ru", "Ru", "Ru", "Ru", "Ru", "Ru", "Ru", "Ru", "Ru", "Ru", "Ru", "Ru", "Ru", "Ru", "Ru", "Ru", "Ru", "Ru", "Ru", "Ru", "Ru", "Ru", "Ru", "Ru", "Ru", "Ru"], "cell": [[4.682946, 5.046903, 0.0], [-4.682946, 5.046903, 0.0], [0.0, -1.429956, 23.09771]], "positions": [[1.939258, 5.599033, 18.01309], [-1.93544, 3.075581, 18.01309], [-0.406529, -0.155664, 19.085657], [0.410347, 2.367787, 19.085657], [1.948109, 4.169616, 20.267463], [-1.94429, 1.646165, 20.267463], [-0.388038, 3.449269, 21.385978], [0.391856, 0.925818, 21.385978], [-2.73107, 2.711311, 22.546359], [2.734889, 5.234763, 22.546359], [-0.389597, 8.479142, 0.570435], [0.393416, 5.95569, 0.570435], [1.953435, 2.694281, 1.730817], [-1.949617, 5.217732, 1.730817], [-0.393364, 7.020837, 2.849332], [-4.285763, 4.497385, 2.849332], [-2.748002, 6.299214, 4.031138], [2.75182, 3.775763, 4.031138], [-0.402215, 5.59142, 5.103704], [0.406033, 8.114872, 5.103704], [-0.407131, 6.328487, 16.761617], [0.41095, 3.805036, 16.761617], [1.941139, 5.592477, 15.512982], [2.745625, 3.069026, 15.512982], [-0.407214, 4.881771, 14.439165], [0.411032, 2.35832, 14.439165], [1.949992, 4.158378, 13.253565], [-1.946174, 1.634926, 13.253565], [-0.389799, 3.446224, 12.144681], [0.393618, 5.969675, 12.144681], [1.951674, 2.697327, 10.972114], [2.735091, 5.220778, 10.972114], [-0.391481, 1.985172, 9.86323], [0.395299, 4.508624, 9.86323], [1.934259, 6.308682, 8.67763], [2.752505, 3.78523, 8.67763], [-0.400334, 5.597976, 7.603812], [0.404152, 3.074524, 7.603812], [1.934342, 4.861966, 6.355178], [-1.930523, 7.385417, 6.355178], [-2.743688, 5.599033, 18.01309], [2.747506, 3.075581, 18.01309], [-0.406529, 4.891239, 19.085657], [0.410347, 7.41469, 19.085657], [-2.734837, 4.169616, 20.267463], [-1.94429, 6.693068, 20.267463], [4.294908, 3.449269, 21.385978], [0.391856, 5.972721, 21.385978], [1.951876, 2.711311, 22.546359], [-1.948057, 5.234763, 22.546359], [-0.389597, 3.432239, 0.570435], [0.393416, 0.908787, 0.570435], [1.953435, 7.741184, 1.730817], [2.733329, 5.217732, 1.730817], [-0.393364, 1.973934, 2.849332], [0.397183, 4.497385, 2.849332], [1.934944, 6.299214, 4.031138], [-1.931126, 3.775763, 4.031138], [-0.402215, 0.544517, 5.103704], [0.406033, 3.067969, 5.103704], [-0.407131, 1.281584, 16.761617], [-4.271996, 3.805036, 16.761617], [-2.741807, 5.592477, 15.512982], [-1.937321, 3.069026, 15.512982], [-0.407214, -0.165132, 14.439165], [0.411032, 7.405223, 14.439165], [-2.732954, 4.158378, 13.253565], [-1.946174, 6.681829, 13.253565], [-0.389799, 8.493127, 12.144681], [0.393618, 0.922772, 12.144681], [-2.731272, 2.697327, 10.972114], [-1.947855, 5.220778, 10.972114], [-0.391481, 7.032075, 9.86323], [-4.287647, 4.508624, 9.86323], [-2.748687, 6.308682, 8.67763], [-1.930441, 3.78523, 8.67763], [-0.400334, 0.551073, 7.603812], [0.404152, 8.121427, 7.603812], [-2.748604, 4.861966, 6.355178], [-1.930523, 2.338514, 6.355178]]}}, {"cell": "(11-22) twin boundary with one Ta", "site": "in place of one Ru, 0.1 Å from site 3, with like sites only 2.65 Å apart, 12 neighbours at 2.67–2.79 Å and the next at 3.75", "energy_from_the_grain_eV": -0.248, "k_mesh": [5, 5, 2], "energy_eV": -475306.3309446871, "stress_GPa": [[0.7812, -0.1629, 0.0083], [-0.1629, -0.4181, 0.0738], [0.0083, 0.0738, -0.9775]], "total_site_moment_bohr_magnetons": 0.0, "start_made_by": "relaxation in the learned potential PET-OMat", "start_angstrom": {"symbols": ["Ru", "Ru", "Ru", "Ru", "Ru", "Ru", "Ru", "Ru", "Ru", "Ru", "Ru", "Ru", "Ru", "Ru", "Ru", "Ru", "Ru", "Ru", "Ru", "Ru", "Ru", "Ru", "Ru", "Ru", "Ru", "Ru", "Ru", "Ru", "Ru", "Ru", "Ru", "Ru", "Ru", "Ru", "Ru", "Ru", "Ru", "Ru", "Ru", "Ru", "Ru", "Ru", "Ru", "Ru", "Ru", "Ru", "Ru", "Ru", "Ru", "Ru", "Ru", "Ru", "Ru", "Ru", "Ru", "Ru", "Ru", "Ru", "Ru", "Ru", "Ru", "Ta", "Ru", "Ru", "Ru", "Ru", "Ru", "Ru", "Ru", "Ru", "Ru", "Ru", "Ru", "Ru", "Ru", "Ru", "Ru", "Ru", "Ru", "Ru"], "cell": [[4.682946, 5.046903, 0.0], [-4.682946, 5.046903, 0.0], [0.0, -1.429956, 23.09771]], "positions": [[1.949074, 5.606246, 18.022183], [-1.914479, 3.083683, 18.036267], [-0.413023, -0.152232, 19.108589], [0.416216, 2.354802, 19.105592], [1.95173, 4.177554, 20.284144], [-1.942254, 1.658291, 20.284387], [-0.386193, 3.450662, 21.405863], [0.397681, 0.931838, 21.410904], [-2.729111, 2.714711, 22.561651], [2.74156, 5.239397, 22.561309], [-0.387411, 8.483123, 0.586519], [0.397276, 5.961149, 0.580524], [1.956291, 2.698066, 1.742515], [-1.945747, 5.221831, 1.741352], [-0.389497, 7.023743, 2.857959], [-4.282137, 4.500549, 2.85864], [-2.744423, 6.302339, 4.037857], [2.755449, 3.779152, 4.038312], [-0.397693, 5.594378, 5.108734], [0.408998, 8.117566, 5.108743], [-0.431791, 6.284714, 16.766677], [0.426863, 3.804004, 16.766095], [1.95146, 5.597183, 15.513623], [2.713421, 3.07223, 15.511286], [-0.398738, 4.882485, 14.427771], [0.416108, 2.342216, 14.428016], [1.953143, 4.163574, 13.246442], [-1.945027, 1.64384, 13.245981], [-0.388229, 3.445159, 12.134427], [0.394185, 5.965001, 12.131317], [1.955187, 2.700313, 10.970322], [2.741561, 5.222929, 10.967361], [-0.387522, 1.987462, 9.85796], [0.398574, 4.511258, 9.863068], [1.937946, 6.311225, 8.677567], [2.755204, 3.787122, 8.676564], [-0.396282, 5.598947, 7.6055], [0.408093, 3.075617, 7.602926], [1.93804, 4.863909, 6.357731], [-1.926991, 7.386408, 6.358238], [-2.726374, 5.613252, 18.037144], [2.717923, 3.08212, 18.024312], [-0.397759, 4.894585, 19.107149], [0.419726, 7.402861, 19.122981], [-2.72916, 4.175992, 20.271463], [-1.941961, 6.7047, 20.287032], [4.2997, 3.454253, 21.407405], [0.392557, 5.971089, 21.409342], [1.955832, 2.716193, 22.557477], [-1.945999, 5.237147, 22.559798], [-0.385423, 3.436765, 0.585316], [0.396834, 0.911734, 0.584038], [1.957248, 7.745873, 1.741098], [2.735653, 5.221607, 1.741452], [-0.390394, 1.977106, 2.858784], [0.401109, 4.499674, 2.859617], [1.938173, 6.302344, 4.038349], [-1.927712, 3.779234, 4.038483], [-0.397838, 0.547354, 5.108438], [0.408786, 3.070495, 5.108559], [-0.403381, 1.319006, 16.767111], [-4.239359, 3.752915, 16.764937], [-2.724573, 5.604367, 15.498967], [-1.91786, 3.074027, 15.499865], [-0.413672, -0.164544, 14.426849], [0.419456, 7.390019, 14.411612], [-2.727803, 4.161893, 13.259602], [-1.944481, 6.690069, 13.242899], [-0.385196, 8.495773, 12.132996], [0.399149, 0.925895, 12.129817], [-2.729879, 2.698627, 10.966668], [-1.94611, 5.220332, 10.968846], [-0.389468, 7.033758, 9.856659], [-4.284703, 4.508615, 9.859778], [-2.745999, 6.310535, 8.675883], [-1.926537, 3.787096, 8.676978], [-0.396855, 0.552455, 7.604625], [0.407754, 8.122964, 7.603788], [-2.744621, 4.863944, 6.358324], [-1.927405, 2.339567, 6.358206]]}, "relaxed_by_dft_angstrom": {"symbols": ["Ru", "Ru", "Ru", "Ru", "Ru", "Ru", "Ru", "Ru", "Ru", "Ru", "Ru", "Ru", "Ru", "Ru", "Ru", "Ru", "Ru", "Ru", "Ru", "Ru", "Ru", "Ru", "Ru", "Ru", "Ru", "Ru", "Ru", "Ru", "Ru", "Ru", "Ru", "Ru", "Ru", "Ru", "Ru", "Ru", "Ru", "Ru", "Ru", "Ru", "Ru", "Ru", "Ru", "Ru", "Ru", "Ru", "Ru", "Ru", "Ru", "Ru", "Ru", "Ru", "Ru", "Ru", "Ru", "Ru", "Ru", "Ru", "Ru", "Ru", "Ru", "Ta", "Ru", "Ru", "Ru", "Ru", "Ru", "Ru", "Ru", "Ru", "Ru", "Ru", "Ru", "Ru", "Ru", "Ru", "Ru", "Ru", "Ru", "Ru"], "cell": [[4.682946, 5.046903, 0.0], [-4.682946, 5.046903, 0.0], [0.0, -1.429956, 23.09771]], "positions": [[1.948363, 5.607557, 18.015335], [-1.916055, 3.08035, 18.037604], [-0.405582, -0.155949, 19.10136], [0.418512, 2.348053, 19.101624], [1.95259, 4.177055, 20.280733], [-1.945818, 1.655934, 20.281334], [-0.386805, 3.4451, 21.403765], [0.399579, 0.92858, 21.40851], [-2.72872, 2.717197, 22.560293], [2.739057, 5.238335, 22.559236], [-0.387973, 8.479502, 0.585325], [0.398266, 5.960171, 0.58028], [1.955794, 2.69775, 1.741637], [-1.946592, 5.22301, 1.73989], [-0.389199, 7.025234, 2.858246], [-4.28324, 4.501352, 2.85762], [-2.745284, 6.299911, 4.036326], [2.754389, 3.778043, 4.037841], [-0.399277, 5.593701, 5.110858], [0.408876, 8.117887, 5.109012], [-0.430194, 6.284454, 16.766819], [0.415243, 3.814675, 16.765574], [1.951555, 5.601039, 15.520534], [2.716235, 3.08318, 15.512197], [-0.396486, 4.88366, 14.429811], [0.419815, 2.339526, 14.432108], [1.954879, 4.165588, 13.249131], [-1.946759, 1.644438, 13.248889], [-0.388802, 3.440486, 12.136602], [0.395278, 5.958927, 12.136432], [1.955842, 2.699928, 10.974869], [2.739766, 5.224612, 10.968993], [-0.387765, 1.989579, 9.858424], [0.399588, 4.513382, 9.8648], [1.937127, 6.309887, 8.679687], [2.756243, 3.789117, 8.677685], [-0.396978, 5.599204, 7.606209], [0.40719, 3.075213, 7.6038], [1.937892, 4.864405, 6.359014], [-1.928198, 7.388208, 6.358916], [-2.722644, 5.614502, 18.038779], [2.717168, 3.089923, 18.022756], [-0.396704, 4.893056, 19.105066], [0.416762, 7.400399, 19.124518], [-2.7292, 4.168828, 20.269832], [-1.944077, 6.702154, 20.28227], [4.299648, 3.453312, 21.406866], [0.393609, 5.964023, 21.403863], [1.955446, 2.713598, 22.553474], [-1.947582, 5.238784, 22.558513], [-0.385903, 3.436529, 0.585548], [0.396971, 0.908046, 0.584963], [1.955983, 7.744511, 1.738949], [2.736014, 5.222138, 1.74144], [-0.390661, 1.976691, 2.85795], [0.39965, 4.497932, 2.860099], [1.936654, 6.30219, 4.038176], [-1.926879, 3.779167, 4.039198], [-0.39915, 0.54719, 5.10893], [0.408885, 3.06973, 5.108708], [-0.394086, 1.327016, 16.765866], [-4.246072, 3.757839, 16.766291], [-2.721002, 5.609171, 15.495861], [-1.918003, 3.073839, 15.497825], [-0.405523, -0.164262, 14.43402], [0.418298, 7.390986, 14.410671], [-2.727126, 4.157305, 13.260887], [-1.944214, 6.69059, 13.247551], [-0.384287, 8.496189, 12.132686], [0.400846, 0.924755, 12.131099], [-2.729068, 2.703701, 10.967669], [-1.946826, 5.225124, 10.96992], [-0.388792, 7.032078, 9.859059], [-4.284556, 4.50829, 9.8584], [-2.74644, 6.311217, 8.676358], [-1.928336, 3.788266, 8.678516], [-0.397413, 0.552733, 7.603456], [0.406994, 8.122345, 7.605155], [-2.744954, 4.864366, 6.359446], [-1.928891, 2.341602, 6.35561]]}}, {"cell": "(11-22) twin boundary with one Ta", "site": "in place of one Ru, 0.0 Å from site 2, with like sites only 2.65 Å apart, 12 neighbours at 2.64–2.77 Å and the next at 3.73", "energy_from_the_grain_eV": -0.034, "k_mesh": [5, 5, 2], "energy_eV": -475306.11372605426, "stress_GPa": [[0.6808, 0.0244, -0.0353], [0.0244, -0.327, 0.1146], [-0.0353, 0.1146, -1.2065]], "total_site_moment_bohr_magnetons": 0.0, "start_made_by": "relaxation in the learned potential PET-OMat", "start_angstrom": {"symbols": ["Ru", "Ru", "Ru", "Ru", "Ru", "Ru", "Ru", "Ru", "Ru", "Ru", "Ru", "Ru", "Ru", "Ru", "Ru", "Ru", "Ru", "Ru", "Ru", "Ru", "Ru", "Ru", "Ru", "Ru", "Ru", "Ru", "Ru", "Ru", "Ru", "Ru", "Ru", "Ru", "Ru", "Ru", "Ru", "Ru", "Ru", "Ru", "Ru", "Ru", "Ru", "Ru", "Ru", "Ru", "Ru", "Ru", "Ru", "Ru", "Ru", "Ru", "Ru", "Ru", "Ru", "Ru", "Ru", "Ru", "Ru", "Ru", "Ru", "Ru", "Ru", "Ru", "Ru", "Ru", "Ta", "Ru", "Ru", "Ru", "Ru", "Ru", "Ru", "Ru", "Ru", "Ru", "Ru", "Ru", "Ru", "Ru", "Ru", "Ru"], "cell": [[4.682946, 5.046903, 0.0], [-4.682946, 5.046903, 0.0], [0.0, -1.429956, 23.09771]], "positions": [[1.949511, 5.606755, 18.02584], [-1.926895, 3.090388, 18.030827], [-0.399499, -0.146484, 19.107884], [0.417269, 2.379471, 19.110281], [1.953497, 4.178758, 20.282311], [-1.937745, 1.658189, 20.281089], [-0.382418, 3.458059, 21.401407], [0.396881, 0.933221, 21.401306], [-2.725544, 2.719303, 22.556893], [2.740283, 5.242614, 22.557336], [-0.384139, 8.485625, 0.57994], [0.399011, 5.962002, 0.581123], [1.958165, 2.70086, 1.738101], [-1.944823, 5.224249, 1.737955], [-0.388955, 7.027111, 2.85401], [-4.280879, 4.503245, 2.853436], [-2.743703, 6.304402, 4.034246], [2.756116, 3.781072, 4.033927], [-0.396458, 5.597215, 5.103514], [0.410113, 8.119961, 5.103488], [-0.408845, 6.335349, 16.771375], [0.40472, 3.808143, 16.780908], [1.922667, 5.596138, 15.542779], [2.716457, 3.034964, 15.537705], [-0.411216, 4.877642, 14.437518], [0.423022, 2.38384, 14.438974], [1.944475, 4.143695, 13.231174], [-1.96879, 1.644751, 13.238465], [-0.390759, 3.427396, 12.14189], [0.391224, 5.960325, 12.133596], [1.960334, 2.703942, 10.963422], [2.739114, 5.21975, 10.973503], [-0.393958, 1.985744, 9.843906], [0.399586, 4.503365, 9.856223], [1.938574, 6.307099, 8.671965], [2.757555, 3.784327, 8.671452], [-0.396633, 5.595403, 7.602591], [0.408316, 3.074078, 7.597964], [1.938295, 4.864242, 6.353569], [-1.926629, 7.386595, 6.355128], [-2.746365, 5.611937, 18.02954], [2.763451, 3.089023, 18.031316], [-0.401695, 4.896655, 19.108299], [0.413508, 7.416144, 19.107638], [-2.730955, 4.179064, 20.281741], [-1.938413, 6.70155, 20.281892], [4.299224, 3.456339, 21.403521], [0.397742, 5.981443, 21.399314], [1.956852, 2.719246, 22.558073], [-1.942822, 5.242702, 22.557433], [-0.384736, 3.439057, 0.58071], [0.398882, 0.915751, 0.58014], [1.958329, 7.747586, 1.738407], [2.738451, 5.224084, 1.738261], [-0.388587, 1.979902, 2.854066], [0.401921, 4.503604, 2.853865], [1.939602, 6.304515, 4.034086], [-1.926352, 3.781323, 4.03443], [-0.396539, 0.549314, 5.102788], [0.409363, 3.073042, 5.103782], [-0.408812, 1.295077, 16.814942], [-4.251976, 3.786091, 16.810334], [-2.707077, 5.563379, 15.527597], [-1.935782, 3.055571, 15.508497], [-0.402978, -0.178585, 14.462716], [0.413076, 7.370189, 14.443031], [-2.707736, 4.160876, 13.243604], [-1.947612, 6.676108, 13.25976], [-0.399574, 8.473959, 12.114367], [0.40496, 0.927923, 12.111871], [-2.729739, 2.70011, 10.957761], [-1.943675, 5.220556, 10.961671], [-0.386311, 7.025012, 9.849301], [-4.285631, 4.507353, 9.852092], [-2.747572, 6.308423, 8.669843], [-1.927881, 3.785072, 8.675707], [-0.396094, 0.548788, 7.59891], [0.408757, 8.119995, 7.595743], [-2.743297, 4.863909, 6.354211], [-1.926308, 2.339248, 6.353275]]}, "relaxed_by_dft_angstrom": {"symbols": ["Ru", "Ru", "Ru", "Ru", "Ru", "Ru", "Ru", "Ru", "Ru", "Ru", "Ru", "Ru", "Ru", "Ru", "Ru", "Ru", "Ru", "Ru", "Ru", "Ru", "Ru", "Ru", "Ru", "Ru", "Ru", "Ru", "Ru", "Ru", "Ru", "Ru", "Ru", "Ru", "Ru", "Ru", "Ru", "Ru", "Ru", "Ru", "Ru", "Ru", "Ru", "Ru", "Ru", "Ru", "Ru", "Ru", "Ru", "Ru", "Ru", "Ru", "Ru", "Ru", "Ru", "Ru", "Ru", "Ru", "Ru", "Ru", "Ru", "Ru", "Ru", "Ru", "Ru", "Ru", "Ta", "Ru", "Ru", "Ru", "Ru", "Ru", "Ru", "Ru", "Ru", "Ru", "Ru", "Ru", "Ru", "Ru", "Ru", "Ru"], "cell": [[4.682946, 5.046903, 0.0], [-4.682946, 5.046903, 0.0], [0.0, -1.429956, 23.09771]], "positions": [[1.957163, 5.599651, 18.030999], [-1.926724, 3.083633, 18.03205], [-0.398901, -0.152878, 19.105286], [0.417677, 2.373318, 19.102176], [1.953728, 4.168447, 20.280949], [-1.938504, 1.648208, 20.284489], [-0.381511, 3.454446, 21.399717], [0.399542, 0.927041, 21.39894], [-2.724735, 2.714879, 22.556236], [2.739909, 5.239437, 22.557753], [-0.384316, 8.482703, 0.578326], [0.398992, 5.959131, 0.580597], [1.958106, 2.699363, 1.737966], [-1.944051, 5.222153, 1.737858], [-0.38752, 7.026, 2.85446], [-4.281151, 4.502273, 2.853147], [-2.743971, 6.303235, 4.034539], [2.757047, 3.779316, 4.032175], [-0.396156, 5.596854, 5.104828], [0.41005, 8.119945, 5.10428], [-0.406566, 6.342045, 16.772118], [0.407175, 3.811408, 16.778457], [1.914725, 5.612791, 15.549399], [2.724847, 3.05209, 15.529377], [-0.417841, 4.873014, 14.438894], [0.42181, 2.380984, 14.436673], [1.94962, 4.150849, 13.232588], [-1.961965, 1.650017, 13.243601], [-0.38973, 3.423906, 12.143256], [0.393819, 5.962881, 12.135702], [1.961355, 2.713912, 10.968747], [2.737192, 5.221551, 10.977001], [-0.398039, 1.990881, 9.843197], [0.397755, 4.504419, 9.856674], [1.936515, 6.311057, 8.671893], [2.757156, 3.788771, 8.669854], [-0.401476, 5.596167, 7.605048], [0.407619, 3.07685, 7.597214], [1.93833, 4.865938, 6.352453], [-1.927401, 7.388838, 6.355526], [-2.744241, 5.59974, 18.024868], [2.759942, 3.079105, 18.028685], [-0.400705, 4.889958, 19.111096], [0.414987, 7.410841, 19.105735], [-2.729721, 4.172342, 20.284509], [-1.939135, 6.692453, 20.279162], [4.299033, 3.451926, 21.40162], [0.400373, 5.977128, 21.39738], [1.957322, 2.71551, 22.557361], [-1.94313, 5.239368, 22.557673], [-0.384705, 3.435482, 0.579513], [0.399316, 0.912544, 0.579313], [1.958396, 7.745686, 1.738541], [2.738369, 5.221509, 1.738928], [-0.387772, 1.978465, 2.853196], [0.401344, 4.503009, 2.85414], [1.939029, 6.303455, 4.034877], [-1.925636, 3.780199, 4.034264], [-0.39869, 0.547691, 5.102069], [0.409356, 3.072007, 5.103927], [-0.40396, 1.296987, 16.806303], [-4.261252, 3.787247, 16.800988], [-2.700855, 5.577419, 15.532355], [-1.936768, 3.06506, 15.520407], [-0.391622, -0.162148, 14.454118], [0.409636, 7.367892, 14.440784], [-2.713989, 4.169339, 13.251494], [-1.947891, 6.678368, 13.2595], [-0.399332, 8.480095, 12.117457], [0.398747, 0.928812, 12.113289], [-2.729879, 2.706567, 10.956543], [-1.947727, 5.226899, 10.967133], [-0.386791, 7.021464, 9.850763], [-4.288125, 4.51447, 9.850589], [-2.746817, 6.308035, 8.668912], [-1.927751, 3.782962, 8.680447], [-0.396472, 0.549492, 7.596802], [0.405416, 8.122252, 7.595272], [-2.743291, 4.866532, 6.355462], [-1.92769, 2.34245, 6.353639]]}}, {"cell": "(11-22) twin boundary with one Ta", "site": "in place of one Ru, 0.1 Å from site 1, with like sites only 2.50 Å apart, 11 neighbours at 2.53–2.80 Å and the next at 3.58", "energy_from_the_grain_eV": -0.028, "k_mesh": [5, 5, 2], "energy_eV": -475306.10729867377, "stress_GPa": [[0.7397, -0.0349, -0.2185], [-0.0349, -0.256, 0.1056], [-0.2185, 0.1056, -1.2205]], "total_site_moment_bohr_magnetons": 0.0, "start_made_by": "relaxation in the learned potential PET-OMat", "start_angstrom": {"symbols": ["Ru", "Ru", "Ru", "Ru", "Ru", "Ru", "Ru", "Ru", "Ru", "Ru", "Ru", "Ru", "Ru", "Ru", "Ru", "Ru", "Ru", "Ru", "Ru", "Ru", "Ru", "Ru", "Ru", "Ru", "Ru", "Ru", "Ru", "Ru", "Ru", "Ru", "Ru", "Ru", "Ru", "Ru", "Ru", "Ru", "Ru", "Ru", "Ru", "Ru", "Ru", "Ru", "Ru", "Ru", "Ru", "Ru", "Ru", "Ru", "Ru", "Ru", "Ru", "Ru", "Ru", "Ru", "Ru", "Ru", "Ru", "Ru", "Ru", "Ru", "Ru", "Ru", "Ru", "Ru", "Ru", "Ru", "Ru", "Ru", "Ru", "Ru", "Ru", "Ru", "Ru", "Ru", "Ru", "Ru", "Ta", "Ru", "Ru", "Ru"], "cell": [[4.682946, 5.046903, 0.0], [-4.682946, 5.046903, 0.0], [0.0, -1.429956, 23.09771]], "positions": [[1.942095, 5.601021, 18.020325], [-1.931518, 3.077775, 18.019657], [-0.404057, -0.15284, 19.091069], [0.412887, 2.369636, 19.090085], [1.948666, 4.171491, 20.270402], [-1.943375, 1.648662, 20.270103], [-0.389332, 3.452484, 21.386606], [0.390451, 0.928415, 21.386988], [-2.732496, 2.712649, 22.543961], [2.732791, 5.235968, 22.545426], [-0.39477, 8.480155, 0.565163], [0.389627, 5.957122, 0.570069], [1.945919, 2.697443, 1.726729], [-1.955167, 5.220809, 1.727079], [-0.399489, 7.023932, 2.848444], [-4.284846, 4.490476, 2.827392], [-2.75701, 6.297355, 4.02853], [2.72948, 3.766667, 4.02023], [-0.408118, 5.601566, 5.101257], [0.393269, 8.135261, 5.114072], [-0.400848, 6.331064, 16.772919], [0.416598, 3.806348, 16.769763], [1.950052, 5.592819, 15.523702], [2.754831, 3.070028, 15.524504], [-0.397772, 4.881972, 14.448694], [0.421355, 2.359576, 14.45648], [1.96252, 4.161016, 13.267074], [-1.932801, 1.635664, 13.26881], [-0.372967, 3.452288, 12.166307], [0.407366, 5.973451, 12.162674], [1.967454, 2.692678, 10.989996], [2.752143, 5.222085, 10.977375], [-0.38964, 2.007763, 9.904886], [0.409061, 4.518106, 9.889717], [1.949125, 6.312643, 8.709329], [2.751036, 3.776661, 8.690653], [-0.400843, 5.598564, 7.61501], [0.415447, 3.106079, 7.620556], [1.909115, 4.856156, 6.31528], [-1.934984, 7.39264, 6.367521], [-2.740408, 5.601349, 18.020499], [2.751445, 3.078282, 18.020162], [-0.40405, 4.893867, 19.09118], [0.412646, 7.416389, 19.089935], [-2.73472, 4.17165, 20.270488], [-1.943892, 6.695111, 20.270612], [4.293596, 3.450855, 21.385922], [0.391414, 5.974637, 21.386629], [1.948611, 2.713418, 22.545497], [-1.950581, 5.236408, 22.545257], [-0.392531, 3.43404, 0.569312], [0.390364, 0.90937, 0.563165], [1.946487, 7.742955, 1.723511], [2.726012, 5.219175, 1.725291], [-0.395668, 1.982352, 2.830359], [0.389519, 4.498461, 2.850432], [1.921422, 6.302476, 4.030512], [-1.937195, 3.776602, 4.013059], [-0.425646, 0.535099, 5.045018], [0.382984, 3.054216, 5.11397], [-0.400989, 1.283313, 16.771821], [-4.265649, 3.806477, 16.771135], [-2.731356, 5.593442, 15.523614], [-1.928644, 3.069374, 15.522972], [-0.396721, -0.163358, 14.452409], [0.420367, 7.405007, 14.455323], [-2.724335, 4.159011, 13.269551], [-1.934888, 6.682617, 13.263893], [-0.381626, 8.493045, 12.170435], [0.405302, 0.923229, 12.165862], [-2.716209, 2.691393, 10.987807], [-1.931313, 5.216922, 10.992505], [-0.379334, 7.049335, 9.877827], [-4.268994, 4.506053, 9.892257], [-2.696134, 6.305768, 8.703115], [-1.921066, 3.784488, 8.685507], [-0.351522, 0.565481, 7.562959], [0.442799, 8.08588, 7.619501], [-2.723385, 4.865817, 6.351923], [-1.950456, 2.350489, 6.3375]]}, "relaxed_by_dft_angstrom": {"symbols": ["Ru", "Ru", "Ru", "Ru", "Ru", "Ru", "Ru", "Ru", "Ru", "Ru", "Ru", "Ru", "Ru", "Ru", "Ru", "Ru", "Ru", "Ru", "Ru", "Ru", "Ru", "Ru", "Ru", "Ru", "Ru", "Ru", "Ru", "Ru", "Ru", "Ru", "Ru", "Ru", "Ru", "Ru", "Ru", "Ru", "Ru", "Ru", "Ru", "Ru", "Ru", "Ru", "Ru", "Ru", "Ru", "Ru", "Ru", "Ru", "Ru", "Ru", "Ru", "Ru", "Ru", "Ru", "Ru", "Ru", "Ru", "Ru", "Ru", "Ru", "Ru", "Ru", "Ru", "Ru", "Ru", "Ru", "Ru", "Ru", "Ru", "Ru", "Ru", "Ru", "Ru", "Ru", "Ru", "Ru", "Ta", "Ru", "Ru", "Ru"], "cell": [[4.682946, 5.046903, 0.0], [-4.682946, 5.046903, 0.0], [0.0, -1.429956, 23.09771]], "positions": [[1.941716, 5.600692, 18.01869], [-1.933021, 3.07691, 18.019977], [-0.404701, -0.153206, 19.090985], [0.413945, 2.370166, 19.090068], [1.95013, 4.170756, 20.270575], [-1.945017, 1.64839, 20.270177], [-0.388533, 3.452443, 21.384165], [0.39056, 0.927522, 21.386808], [-2.732073, 2.71409, 22.544827], [2.733352, 5.236186, 22.544977], [-0.393428, 8.480446, 0.562012], [0.390332, 5.959225, 0.569824], [1.945529, 2.698424, 1.726155], [-1.953459, 5.222258, 1.726642], [-0.397961, 7.027394, 2.844413], [-4.28178, 4.493353, 2.827085], [-2.753152, 6.301251, 4.030792], [2.728744, 3.76603, 4.014502], [-0.406126, 5.596709, 5.096849], [0.392446, 8.129238, 5.116267], [-0.400486, 6.330761, 16.774217], [0.413916, 3.8053, 16.770286], [1.949943, 5.59138, 15.525348], [2.755614, 3.069121, 15.524596], [-0.399672, 4.8804, 14.448197], [0.421112, 2.362079, 14.456749], [1.961022, 4.157894, 13.269123], [-1.932797, 1.634123, 13.269967], [-0.372823, 3.454971, 12.163179], [0.406487, 5.973413, 12.162868], [1.966738, 2.692668, 10.995227], [2.751636, 5.226767, 10.97844], [-0.389986, 2.002207, 9.904829], [0.413543, 4.515771, 9.888601], [1.947704, 6.310596, 8.712877], [2.74881, 3.768268, 8.700922], [-0.398145, 5.591025, 7.601459], [0.422224, 3.106234, 7.621711], [1.924513, 4.861605, 6.316911], [-1.921508, 7.394153, 6.372012], [-2.740187, 5.601203, 18.018494], [2.750239, 3.078034, 18.019568], [-0.405408, 4.892166, 19.091506], [0.41218, 7.415251, 19.090431], [-2.734724, 4.170901, 20.2702], [-1.945285, 6.694252, 20.269748], [4.293975, 3.450786, 21.385388], [0.392901, 5.973932, 21.385799], [1.948534, 2.712786, 22.545237], [-1.949781, 5.235647, 22.544092], [-0.390078, 3.43225, 0.568271], [0.390812, 0.909322, 0.564085], [1.944692, 7.746812, 1.72233], [2.72893, 5.220433, 1.729635], [-0.393644, 1.982688, 2.830591], [0.391506, 4.502007, 2.849505], [1.920464, 6.304304, 4.035357], [-1.939301, 3.774109, 4.008634], [-0.429728, 0.536318, 5.042575], [0.383603, 3.063117, 5.12017], [-0.401563, 1.282188, 16.771746], [-4.266258, 3.80515, 16.772622], [-2.733349, 5.593229, 15.523853], [-1.928391, 3.070025, 15.522047], [-0.39815, -0.160625, 14.455412], [0.4192, 7.405569, 14.459104], [-2.724098, 4.158548, 13.270622], [-1.936049, 6.682588, 13.262514], [-0.382699, 8.487928, 12.171416], [0.402283, 0.916742, 12.16836], [-2.714478, 2.689441, 10.985484], [-1.935646, 5.218482, 10.994304], [-0.382137, 7.048712, 9.874584], [-4.275816, 4.508744, 9.888866], [-2.689958, 6.304864, 8.707582], [-1.916003, 3.788263, 8.675395], [-0.363133, 0.557095, 7.566722], [0.443239, 8.078647, 7.625637], [-2.740194, 4.8801, 6.344903], [-1.95494, 2.365124, 6.337461]]}}, {"cell": "clean Σ7(0001) twist boundary", "k_mesh": [5, 5, 1], "energy_eV": -494812.4085025816, "stress_GPa": [[0.6578, 0.0154, 0.0758], [0.0154, 0.58, 0.4806], [0.0758, 0.4806, -0.583]], "total_site_moment_bohr_magnetons": 0.0, "start_made_by": "relaxation in the learned potential PET-OMat", "start_angstrom": {"symbols": ["Ru", "Ru", "Ru", "Ru", "Ru", "Ru", "Ru", "Ru", "Ru", "Ru", "Ru", "Ru", "Ru", "Ru", "Ru", "Ru", "Ru", "Ru", "Ru", "Ru", "Ru", "Ru", "Ru", "Ru", "Ru", "Ru", "Ru", "Ru", "Ru", "Ru", "Ru", "Ru", "Ru", "Ru", "Ru", "Ru", "Ru", "Ru", "Ru", "Ru", "Ru", "Ru", "Ru", "Ru", "Ru", "Ru", "Ru", "Ru", "Ru", "Ru", "Ru", "Ru", "Ru", "Ru", "Ru", "Ru", "Ru", "Ru", "Ru", "Ru", "Ru", "Ru", "Ru", "Ru", "Ru", "Ru", "Ru", "Ru", "Ru", "Ru", "Ru", "Ru", "Ru", "Ru", "Ru", "Ru", "Ru", "Ru", "Ru", "Ru", "Ru", "Ru", "Ru", "Ru"], "cell": [[6.75925, 2.341473, 0.0], [1.35185, 7.024419, 0.0], [0.225308, 2.809767, 25.827049]], "positions": [[0.902868, 3.211576, 22.634739], [6.273424, 4.771866, 20.570507], [2.272997, 5.568204, 22.641307], [0.995891, 4.755861, 20.528429], [3.634771, 7.895809, 22.659712], [2.262351, 7.191777, 20.583], [4.953037, 10.230827, 22.644286], [3.587868, 9.466134, 20.482817], [4.951775, 5.563034, 22.679891], [3.578474, 4.743721, 20.551294], [6.321469, 7.865378, 22.657082], [4.992962, 7.099325, 20.512741], [7.659033, 10.244788, 22.645814], [6.302421, 9.418321, 20.603267], [0.686711, 0.401295, 1.081702], [7.665914, 11.79725, 24.779835], [2.037118, 2.747386, 1.080806], [0.915997, 4.772589, 24.774962], [3.38613, 5.085299, 1.077103], [2.259016, 7.119687, 24.779676], [4.741876, 7.427949, 1.081066], [3.609691, 9.457248, 24.762253], [4.742724, 2.742212, 1.099537], [3.611227, 4.769961, 24.778631], [6.094287, 5.078427, 1.082655], [4.96678, 7.113478, 24.78574], [7.437415, 7.425723, 1.085965], [6.316775, 9.451075, 24.780367], [2.073836, 7.429092, 5.292091], [7.447708, 8.988986, 3.225661], [2.058842, 2.777042, 5.256673], [0.695641, 1.953935, 3.215358], [3.355308, 5.101786, 5.345286], [2.030174, 4.332796, 3.208727], [4.771797, 7.448068, 5.310386], [3.399852, 6.637977, 3.18046], [4.764372, 2.740607, 5.386003], [3.401707, 1.964692, 3.215275], [6.095573, 5.000514, 5.281654], [4.718445, 4.304192, 3.206577], [7.356886, 7.44464, 5.325313], [6.078654, 6.628881, 3.219114], [1.527866, 5.028132, 16.110754], [6.664718, 7.181141, 18.223745], [4.035603, 4.066397, 16.116173], [2.498455, 3.848061, 18.25843], [7.931295, 10.066205, 16.132493], [6.378504, 9.893301, 18.171444], [3.668701, 6.715937, 16.137154], [2.118374, 6.446765, 18.192878], [6.184978, 5.710265, 16.138042], [4.672639, 5.524188, 18.300774], [3.288831, 9.412189, 16.096887], [0.430285, 2.116533, 18.216664], [5.777623, 8.407314, 16.131516], [4.251338, 8.155354, 18.227038], [1.547048, 5.052375, 11.862162], [6.749485, 7.171768, 13.999498], [4.0543, 4.053639, 11.860983], [2.508498, 3.827598, 13.985798], [7.913766, 10.072383, 11.869683], [6.371462, 9.851587, 13.999765], [3.662779, 6.722991, 11.852136], [2.12053, 6.497933, 13.99763], [6.176185, 5.726581, 11.863688], [4.634583, 5.501326, 14.008517], [1.924368, 2.37216, 11.861516], [0.383234, 2.151433, 13.992624], [5.788143, 8.395804, 11.874574], [4.242523, 8.169536, 14.001038], [1.635983, 5.043784, 7.643166], [6.769664, 7.19568, 9.746989], [4.04586, 4.058929, 7.639888], [2.518893, 3.815795, 9.731402], [7.87046, 10.105978, 7.635613], [5.010824, 2.811502, 9.765272], [3.630803, 6.701983, 7.554616], [2.112703, 6.516207, 9.725546], [6.170389, 5.782035, 7.66414], [4.627182, 5.50647, 9.725727], [1.912656, 2.330351, 7.690208], [0.361871, 2.15711, 9.729363], [5.796156, 8.373907, 7.608014], [4.259148, 8.157594, 9.742872]]}, "relaxed_by_dft_angstrom": {"symbols": ["Ru", "Ru", "Ru", "Ru", "Ru", "Ru", "Ru", "Ru", "Ru", "Ru", "Ru", "Ru", "Ru", "Ru", "Ru", "Ru", "Ru", "Ru", "Ru", "Ru", "Ru", "Ru", "Ru", "Ru", "Ru", "Ru", "Ru", "Ru", "Ru", "Ru", "Ru", "Ru", "Ru", "Ru", "Ru", "Ru", "Ru", "Ru", "Ru", "Ru", "Ru", "Ru", "Ru", "Ru", "Ru", "Ru", "Ru", "Ru", "Ru", "Ru", "Ru", "Ru", "Ru", "Ru", "Ru", "Ru", "Ru", "Ru", "Ru", "Ru", "Ru", "Ru", "Ru", "Ru", "Ru", "Ru", "Ru", "Ru", "Ru", "Ru", "Ru", "Ru", "Ru", "Ru", "Ru", "Ru", "Ru", "Ru", "Ru", "Ru", "Ru", "Ru", "Ru", "Ru"], "cell": [[6.75925, 2.341473, 0.0], [1.35185, 7.024419, 0.0], [0.225308, 2.809767, 25.827049]], "positions": [[0.908792, 3.205476, 22.630252], [6.289533, 4.764894, 20.567296], [2.272858, 5.557547, 22.635755], [0.986373, 4.737231, 20.539075], [3.629604, 7.889319, 22.662644], [2.272736, 7.161603, 20.574546], [4.957556, 10.221301, 22.638516], [3.597254, 9.46409, 20.501941], [4.958827, 5.553173, 22.67764], [3.583399, 4.739599, 20.54551], [6.322589, 7.866634, 22.65319], [4.987436, 7.086538, 20.51908], [7.662405, 10.235023, 22.640287], [6.300674, 9.409823, 20.586335], [0.688528, 0.401273, 1.095444], [7.66629, 11.79822, 24.766783], [2.039298, 2.750667, 1.087625], [0.918363, 4.769259, 24.771678], [3.388663, 5.08893, 1.098839], [2.262864, 7.117142, 24.771539], [4.740085, 7.43395, 1.097937], [3.609862, 9.453592, 24.751876], [4.745325, 2.746498, 1.110454], [3.615456, 4.765013, 24.762643], [6.093595, 5.081548, 1.091955], [4.967098, 7.110065, 24.763826], [7.437149, 7.429977, 1.088748], [6.317033, 9.448626, 24.774463], [2.062757, 7.436791, 5.297872], [7.445714, 8.995305, 3.231039], [2.064392, 2.788939, 5.275507], [0.695929, 1.963811, 3.220875], [3.366294, 5.114991, 5.339251], [2.032436, 4.332841, 3.21257], [4.76922, 7.453279, 5.315918], [3.395908, 6.647746, 3.182224], [4.759841, 2.743291, 5.36512], [3.399234, 1.97564, 3.221279], [6.088373, 5.031912, 5.288662], [4.727035, 4.310366, 3.203161], [7.369325, 7.462649, 5.316503], [6.082201, 6.64078, 3.224191], [1.530126, 5.043136, 16.115482], [6.673588, 7.184978, 18.225622], [4.039669, 4.070057, 16.118487], [2.489797, 3.851593, 18.252466], [7.925754, 10.073951, 16.134712], [6.375124, 9.906801, 18.189666], [3.66809, 6.725406, 16.140739], [2.125283, 6.468551, 18.201953], [6.18271, 5.722132, 16.143165], [4.661313, 5.544233, 18.273199], [3.285354, 9.416169, 16.100107], [0.416734, 2.141605, 18.21412], [5.780229, 8.416187, 16.133762], [4.257736, 8.169572, 18.232619], [1.549224, 5.049625, 11.85374], [6.744457, 7.173854, 14.006943], [4.054473, 4.050647, 11.844917], [2.507241, 3.82872, 14.003605], [7.910844, 10.067573, 11.860994], [6.368734, 9.854477, 14.011397], [3.661501, 6.720672, 11.840802], [2.120823, 6.497823, 14.005657], [6.172593, 5.725614, 11.855891], [4.633011, 5.502563, 14.019895], [1.923936, 2.368489, 11.849815], [0.383732, 2.155296, 13.99988], [5.786143, 8.393932, 11.855855], [4.23963, 8.171379, 14.016644], [1.622238, 5.03875, 7.640122], [6.764555, 7.179211, 9.741753], [4.036976, 4.044691, 7.632622], [2.513121, 3.805672, 9.728886], [7.878681, 10.081303, 7.640669], [5.010843, 2.807336, 9.762901], [3.637635, 6.68282, 7.584277], [2.112224, 6.502581, 9.719521], [6.159208, 5.759993, 7.656279], [4.624528, 5.495915, 9.721134], [1.912095, 2.314523, 7.671173], [0.364678, 2.149043, 9.725783], [5.803502, 8.370088, 7.613211], [4.252063, 8.153317, 9.739669]]}}, {"cell": "Σ7(0001) twist boundary with one Ta", "site": "in place of one Ru, 0.1 Å from site 6, 13 neighbours at 2.53–3.27 Å and the next at 3.76", "energy_from_the_grain_eV": -0.264, "k_mesh": [5, 5, 1], "energy_eV": -498867.13300230354, "stress_GPa": [[-0.4938, 0.0102, 0.4113], [0.0102, -0.2803, 0.1662], [0.4113, 0.1662, -1.7483]], "total_site_moment_bohr_magnetons": 0.0, "start_made_by": "relaxation in the learned potential PET-OMat", "start_angstrom": {"symbols": ["Ru", "Ta", "Ru", "Ru", "Ru", "Ru", "Ru", "Ru", "Ru", "Ru", "Ru", "Ru", "Ru", "Ru", "Ru", "Ru", "Ru", "Ru", "Ru", "Ru", "Ru", "Ru", "Ru", "Ru", "Ru", "Ru", "Ru", "Ru", "Ru", "Ru", "Ru", "Ru", "Ru", "Ru", "Ru", "Ru", "Ru", "Ru", "Ru", "Ru", "Ru", "Ru", "Ru", "Ru", "Ru", "Ru", "Ru", "Ru", "Ru", "Ru", "Ru", "Ru", "Ru", "Ru", "Ru", "Ru", "Ru", "Ru", "Ru", "Ru", "Ru", "Ru", "Ru", "Ru", "Ru", "Ru", "Ru", "Ru", "Ru", "Ru", "Ru", "Ru", "Ru", "Ru", "Ru", "Ru", "Ru", "Ru", "Ru", "Ru", "Ru", "Ru", "Ru", "Ru"], "cell": [[6.75925, 2.341473, 0.0], [1.35185, 7.024419, 0.0], [0.225308, 2.809767, 25.827049]], "positions": [[0.937661, 3.21459, 22.675399], [6.262586, 4.805409, 20.481729], [2.28719, 5.560749, 22.665123], [0.982931, 4.771447, 20.565482], [3.630329, 7.899648, 22.679646], [2.289122, 7.144224, 20.589414], [4.98051, 10.227487, 22.645653], [3.625658, 9.468029, 20.501101], [4.970487, 5.551804, 22.699645], [3.553453, 4.742656, 20.546959], [6.333699, 7.857772, 22.673504], [4.984066, 7.1261, 20.530941], [7.680179, 10.218784, 22.684952], [6.286448, 9.397871, 20.595794], [0.702129, 0.397764, 1.112338], [7.682204, 11.79676, 24.77245], [2.055428, 2.748597, 1.109771], [0.931887, 4.773368, 24.802622], [3.402654, 5.088063, 1.116885], [2.284844, 7.114581, 24.804076], [4.758143, 7.433023, 1.115893], [3.63515, 9.451318, 24.78142], [4.762648, 2.743744, 1.126696], [3.628821, 4.760512, 24.79187], [6.10829, 5.076737, 1.109794], [4.978617, 7.112688, 24.786866], [7.452183, 7.429927, 1.105572], [6.326213, 9.443191, 24.801337], [2.075657, 7.434326, 5.310266], [7.460299, 8.993412, 3.244239], [2.082461, 2.786756, 5.287966], [0.71192, 1.960601, 3.235429], [3.380419, 5.113228, 5.347805], [2.046695, 4.330908, 3.228746], [4.782713, 7.447295, 5.327557], [3.410819, 6.646332, 3.196837], [4.774712, 2.742806, 5.378452], [3.415763, 1.972309, 3.235911], [6.104539, 5.026768, 5.300276], [4.742009, 4.307569, 3.218624], [7.382783, 7.460638, 5.325092], [6.09719, 6.637387, 3.237738], [1.520334, 5.042866, 16.112305], [6.676674, 7.169006, 18.237053], [4.029155, 4.067317, 16.113251], [2.487098, 3.856838, 18.250546], [7.907036, 10.067358, 16.116032], [6.366971, 9.91665, 18.194878], [3.655921, 6.734129, 16.125032], [2.112056, 6.475496, 18.194211], [6.173083, 5.725818, 16.135493], [4.61082, 5.562583, 18.224855], [3.284755, 9.421809, 16.072635], [0.4457, 2.122804, 18.174018], [5.777497, 8.415001, 16.133387], [4.257033, 8.177945, 18.229005], [1.541059, 5.049476, 11.851554], [6.736579, 7.174156, 14.003494], [4.047043, 4.05063, 11.843356], [2.499757, 3.831676, 13.998005], [7.903535, 10.067606, 11.859014], [6.359446, 9.853625, 14.004189], [3.653885, 6.721047, 11.83893], [2.111592, 6.495785, 13.999705], [6.165075, 5.726596, 11.854432], [4.624434, 5.50276, 14.013042], [1.916336, 2.368645, 11.848314], [0.373785, 2.155996, 13.994177], [5.779283, 8.393703, 11.852916], [4.235755, 8.170629, 14.01112], [1.617947, 5.040135, 7.646212], [6.758155, 7.179582, 9.741394], [4.030699, 4.042692, 7.639711], [2.505949, 3.805422, 9.731349], [7.873581, 10.082117, 7.644008], [5.004946, 2.808154, 9.764802], [3.633529, 6.6849, 7.58938], [2.105676, 6.503729, 9.722077], [6.14885, 5.763717, 7.659929], [4.617097, 5.495897, 9.724004], [1.903351, 2.314112, 7.676101], [0.356385, 2.149897, 9.728208], [5.797144, 8.371764, 7.62104], [4.24466, 8.154047, 9.741039]]}, "relaxed_by_dft_angstrom": {"symbols": ["Ru", "Ta", "Ru", "Ru", "Ru", "Ru", "Ru", "Ru", "Ru", "Ru", "Ru", "Ru", "Ru", "Ru", "Ru", "Ru", "Ru", "Ru", "Ru", "Ru", "Ru", "Ru", "Ru", "Ru", "Ru", "Ru", "Ru", "Ru", "Ru", "Ru", "Ru", "Ru", "Ru", "Ru", "Ru", "Ru", "Ru", "Ru", "Ru", "Ru", "Ru", "Ru", "Ru", "Ru", "Ru", "Ru", "Ru", "Ru", "Ru", "Ru", "Ru", "Ru", "Ru", "Ru", "Ru", "Ru", "Ru", "Ru", "Ru", "Ru", "Ru", "Ru", "Ru", "Ru", "Ru", "Ru", "Ru", "Ru", "Ru", "Ru", "Ru", "Ru", "Ru", "Ru", "Ru", "Ru", "Ru", "Ru", "Ru", "Ru", "Ru", "Ru", "Ru", "Ru"], "cell": [[6.75925, 2.341473, 0.0], [1.35185, 7.024419, 0.0], [0.225308, 2.809767, 25.827049]], "positions": [[0.919735, 3.226254, 22.673277], [6.247571, 4.820783, 20.481938], [2.274265, 5.577356, 22.673711], [0.974961, 4.785221, 20.569584], [3.617126, 7.911477, 22.67067], [2.259293, 7.171662, 20.581899], [4.960444, 10.240496, 22.652031], [3.603711, 9.478562, 20.490344], [4.955486, 5.563373, 22.699819], [3.538481, 4.762127, 20.54975], [6.318389, 7.875321, 22.6741], [4.968981, 7.140313, 20.529583], [7.664498, 10.234908, 22.684099], [6.264855, 9.416636, 20.599801], [0.696416, 0.407147, 1.112884], [7.672729, 11.807316, 24.766245], [2.048091, 2.75606, 1.109805], [0.920527, 4.784475, 24.799786], [3.397287, 5.096497, 1.109753], [2.27738, 7.129683, 24.80954], [4.751797, 7.439821, 1.110436], [3.624179, 9.458856, 24.781791], [4.754312, 2.753093, 1.126614], [3.619012, 4.767912, 24.794694], [6.101113, 5.082776, 1.10184], [4.967414, 7.125179, 24.788209], [7.44411, 7.434729, 1.109115], [6.317422, 9.456207, 24.801398], [2.076452, 7.437736, 5.311317], [7.458066, 8.999225, 3.235438], [2.082331, 2.792402, 5.288681], [0.709287, 1.967221, 3.238574], [3.380028, 5.116349, 5.347473], [2.045484, 4.336049, 3.229838], [4.780208, 7.451602, 5.326212], [3.409607, 6.650446, 3.196875], [4.775891, 2.746429, 5.381164], [3.410619, 1.976945, 3.236743], [6.101975, 5.029297, 5.297686], [4.738196, 4.313544, 3.219601], [7.379261, 7.464791, 5.328977], [6.093445, 6.640069, 3.238735], [1.533616, 5.02819, 16.113737], [6.69932, 7.153213, 18.232671], [4.046006, 4.052541, 16.11888], [2.508212, 3.84611, 18.245751], [7.92324, 10.05309, 16.114473], [6.394558, 9.902595, 18.204491], [3.674002, 6.721259, 16.121342], [2.139641, 6.453107, 18.193765], [6.188287, 5.710869, 16.137874], [4.629202, 5.533108, 18.241747], [3.296982, 9.40581, 16.071442], [0.471047, 2.098635, 18.181394], [5.7919, 8.40201, 16.131621], [4.269673, 8.161146, 18.226881], [1.546516, 5.043437, 11.854165], [6.746368, 7.162909, 14.001712], [4.052012, 4.044426, 11.845572], [2.510803, 3.820847, 13.997231], [7.907855, 10.060908, 11.860858], [6.368706, 9.842347, 14.005646], [3.660595, 6.714429, 11.839491], [2.121181, 6.484461, 13.996329], [6.170404, 5.719979, 11.856275], [4.635208, 5.491522, 14.015769], [1.921126, 2.361587, 11.847372], [0.383145, 2.146391, 13.996612], [5.78365, 8.387146, 11.854486], [4.245618, 8.158738, 14.007762], [1.617207, 5.038461, 7.646081], [6.760609, 7.17482, 9.740039], [4.031291, 4.04237, 7.638106], [2.507523, 3.799348, 9.730044], [7.871227, 10.080056, 7.643849], [5.005901, 2.803302, 9.765182], [3.635073, 6.68243, 7.589722], [2.108349, 6.498871, 9.721334], [6.151742, 5.761588, 7.66069], [4.618794, 5.491336, 9.722179], [1.901246, 2.306714, 7.672118], [0.358544, 2.145157, 9.72901], [5.797476, 8.369662, 7.618633], [4.246881, 8.150022, 9.739703]]}}, {"cell": "Σ7(0001) twist boundary with one Ta", "site": "in place of one Ru, 0.1 Å from site 9, 11 neighbours at 2.53–2.88 Å and the next at 3.15", "energy_from_the_grain_eV": -0.259, "k_mesh": [5, 5, 1], "energy_eV": -498867.1269218949, "stress_GPa": [[-0.4134, 0.059, -0.1995], [0.059, -0.3248, 0.705], [-0.1995, 0.705, -1.8028]], "total_site_moment_bohr_magnetons": 0.0, "start_made_by": "relaxation in the learned potential PET-OMat", "start_angstrom": {"symbols": ["Ru", "Ru", "Ru", "Ta", "Ru", "Ru", "Ru", "Ru", "Ru", "Ru", "Ru", "Ru", "Ru", "Ru", "Ru", "Ru", "Ru", "Ru", "Ru", "Ru", "Ru", "Ru", "Ru", "Ru", "Ru", "Ru", "Ru", "Ru", "Ru", "Ru", "Ru", "Ru", "Ru", "Ru", "Ru", "Ru", "Ru", "Ru", "Ru", "Ru", "Ru", "Ru", "Ru", "Ru", "Ru", "Ru", "Ru", "Ru", "Ru", "Ru", "Ru", "Ru", "Ru", "Ru", "Ru", "Ru", "Ru", "Ru", "Ru", "Ru", "Ru", "Ru", "Ru", "Ru", "Ru", "Ru", "Ru", "Ru", "Ru", "Ru", "Ru", "Ru", "Ru", "Ru", "Ru", "Ru", "Ru", "Ru", "Ru", "Ru", "Ru", "Ru", "Ru", "Ru"], "cell": [[6.75925, 2.341473, 0.0], [1.35185, 7.024419, 0.0], [0.225308, 2.809767, 25.827049]], "positions": [[0.852561, 3.149033, 22.68025], [6.206473, 4.696357, 20.568717], [2.227641, 5.523118, 22.664676], [0.934831, 4.708962, 20.492141], [3.57811, 7.854483, 22.680857], [2.222228, 7.152984, 20.585452], [4.896571, 10.196215, 22.654521], [3.575014, 9.416098, 20.505471], [4.924795, 5.523062, 22.694827], [3.578438, 4.713067, 20.549807], [6.253427, 7.838689, 22.694688], [4.925732, 7.058659, 20.518], [7.603332, 10.184599, 22.657029], [6.232964, 9.381123, 20.596506], [0.63877, 0.368092, 1.113248], [7.610819, 11.756212, 24.794283], [1.986795, 2.714454, 1.103841], [0.86818, 4.733402, 24.78068], [3.337443, 5.054841, 1.119362], [2.210965, 7.084646, 24.798404], [4.689809, 7.402223, 1.117461], [3.567444, 9.415979, 24.78515], [4.698083, 2.712951, 1.126433], [3.57298, 4.729451, 24.79023], [6.044997, 5.046982, 1.107719], [4.909472, 7.070823, 24.79343], [7.387761, 7.392472, 1.109508], [6.263356, 9.419792, 24.800533], [2.015743, 7.394074, 5.306298], [7.397116, 8.958023, 3.247098], [1.999798, 2.752281, 5.282603], [0.639117, 1.929315, 3.235463], [3.3173, 5.092202, 5.351795], [1.983316, 4.298719, 3.22598], [4.733123, 7.437184, 5.325413], [3.351105, 6.615743, 3.200665], [4.709156, 2.711906, 5.353865], [3.349718, 1.947238, 3.236152], [6.033014, 5.000811, 5.309065], [4.678614, 4.280666, 3.212539], [7.326887, 7.425053, 5.347853], [6.036676, 6.606463, 3.23943], [1.592643, 5.083194, 16.112225], [6.702525, 7.237189, 18.170529], [4.101046, 4.105804, 16.107331], [2.559193, 3.868517, 18.216439], [7.987967, 10.118089, 16.138429], [6.44397, 9.961449, 18.195313], [3.727771, 6.765619, 16.127494], [2.195612, 6.499186, 18.198969], [6.235004, 5.749892, 16.123373], [4.704479, 5.562181, 18.272338], [3.332354, 9.447022, 16.087277], [0.465798, 2.201937, 18.237177], [5.835802, 8.47186, 16.10936], [4.315691, 8.221459, 18.215127], [1.603921, 5.084908, 11.853651], [6.801493, 7.210753, 14.002528], [4.109718, 4.085006, 11.839538], [2.562091, 3.864508, 13.998308], [7.964544, 10.102752, 11.858098], [6.427684, 9.892237, 14.005241], [3.714559, 6.754126, 11.840723], [2.17609, 6.535107, 14.001293], [6.226808, 5.759615, 11.85303], [4.685622, 5.537988, 14.01355], [1.979301, 2.403751, 11.847057], [0.437921, 2.191442, 13.992785], [5.840406, 8.428831, 11.854072], [4.293073, 8.208614, 14.006633], [1.667583, 5.072015, 7.643471], [6.81731, 7.210295, 9.750452], [4.097991, 4.079657, 7.624548], [2.568417, 3.844777, 9.73038], [7.923409, 10.122689, 7.650386], [5.0617, 2.837055, 9.758638], [3.68051, 6.700326, 7.602869], [2.161862, 6.534865, 9.721877], [6.225017, 5.784449, 7.656853], [4.680936, 5.529636, 9.720163], [1.977914, 2.356125, 7.681276], [0.422248, 2.184334, 9.728058], [5.848062, 8.391256, 7.615327], [4.305458, 8.182358, 9.74247]]}, "relaxed_by_dft_angstrom": {"symbols": ["Ru", "Ru", "Ru", "Ta", "Ru", "Ru", "Ru", "Ru", "Ru", "Ru", "Ru", "Ru", "Ru", "Ru", "Ru", "Ru", "Ru", "Ru", "Ru", "Ru", "Ru", "Ru", "Ru", "Ru", "Ru", "Ru", "Ru", "Ru", "Ru", "Ru", "Ru", "Ru", "Ru", "Ru", "Ru", "Ru", "Ru", "Ru", "Ru", "Ru", "Ru", "Ru", "Ru", "Ru", "Ru", "Ru", "Ru", "Ru", "Ru", "Ru", "Ru", "Ru", "Ru", "Ru", "Ru", "Ru", "Ru", "Ru", "Ru", "Ru", "Ru", "Ru", "Ru", "Ru", "Ru", "Ru", "Ru", "Ru", "Ru", "Ru", "Ru", "Ru", "Ru", "Ru", "Ru", "Ru", "Ru", "Ru", "Ru", "Ru", "Ru", "Ru", "Ru", "Ru"], "cell": [[6.75925, 2.341473, 0.0], [1.35185, 7.024419, 0.0], [0.225308, 2.809767, 25.827049]], "positions": [[0.865498, 3.15616, 22.677444], [6.21792, 4.699525, 20.579926], [2.237038, 5.52524, 22.662065], [0.960369, 4.702866, 20.479468], [3.594024, 7.853103, 22.690962], [2.242324, 7.153337, 20.589003], [4.909991, 10.195558, 22.653008], [3.591609, 9.402154, 20.517543], [4.925986, 5.519946, 22.692488], [3.601248, 4.701481, 20.536757], [6.270586, 7.834806, 22.690292], [4.948004, 7.056536, 20.508342], [7.620676, 10.18844, 22.657771], [6.264527, 9.391646, 20.592361], [0.642377, 0.368192, 1.11217], [7.618828, 11.757555, 24.792149], [1.992314, 2.718139, 1.101778], [0.876978, 4.7344, 24.77203], [3.341476, 5.057085, 1.116696], [2.217116, 7.087485, 24.801553], [4.694962, 7.403506, 1.107228], [3.578176, 9.418544, 24.787728], [4.703736, 2.713641, 1.1226], [3.581156, 4.727267, 24.792165], [6.047604, 5.051753, 1.106941], [4.919676, 7.066798, 24.797394], [7.391568, 7.394483, 1.106103], [6.27417, 9.420316, 24.795178], [2.015258, 7.402746, 5.306353], [7.399834, 8.961268, 3.247336], [2.004362, 2.761948, 5.285675], [0.646529, 1.933457, 3.225031], [3.321921, 5.095897, 5.350881], [1.987192, 4.302998, 3.225258], [4.732593, 7.435235, 5.324912], [3.35376, 6.618041, 3.201623], [4.713567, 2.716481, 5.362956], [3.351978, 1.948717, 3.235409], [6.040939, 5.008329, 5.300502], [4.6786, 4.283043, 3.213463], [7.32759, 7.43309, 5.336506], [6.037332, 6.613489, 3.238326], [1.576141, 5.083813, 16.117697], [6.672007, 7.235008, 18.186996], [4.082296, 4.106365, 16.107212], [2.543372, 3.866227, 18.225178], [7.971916, 10.115826, 16.142894], [6.415541, 9.958861, 18.188041], [3.713719, 6.76537, 16.130501], [2.1722, 6.511074, 18.202656], [6.225086, 5.7495, 16.124907], [4.688148, 5.561908, 18.262427], [3.318691, 9.44679, 16.088769], [0.454368, 2.197058, 18.234276], [5.824683, 8.468613, 16.109607], [4.29635, 8.222787, 18.223512], [1.598053, 5.08295, 11.855023], [6.792107, 7.209675, 14.006166], [4.104156, 4.084135, 11.843937], [2.551795, 3.863679, 13.999839], [7.959914, 10.100659, 11.861256], [6.418174, 9.893354, 14.003502], [3.710216, 6.752124, 11.842172], [2.165649, 6.534135, 14.000592], [6.221619, 5.759129, 11.852068], [4.675855, 5.536597, 14.013545], [1.973676, 2.402493, 11.850976], [0.428593, 2.190409, 13.9949], [5.836671, 8.427164, 11.85771], [4.283439, 8.207373, 14.007032], [1.668275, 5.06964, 7.642257], [6.815279, 7.209546, 9.751706], [4.09447, 4.078729, 7.633778], [2.564972, 3.838104, 9.728239], [7.92324, 10.113613, 7.649401], [5.059287, 2.834802, 9.760252], [3.684818, 6.696606, 7.598463], [2.160589, 6.533807, 9.722315], [6.216307, 5.781523, 7.661325], [4.677535, 5.526458, 9.722766], [1.974603, 2.349055, 7.676891], [0.420264, 2.180035, 9.729177], [5.851671, 8.388673, 7.614961], [4.304039, 8.18295, 9.743802]]}}, {"cell": "Σ7(0001) twist boundary with one Ta", "site": "in place of one Ru, 0.2 Å from site 2, 12 neighbours at 2.49–3.18 Å and the next at 3.43", "energy_from_the_grain_eV": -0.207, "k_mesh": [5, 5, 1], "energy_eV": -498867.075258118, "stress_GPa": [[-0.2407, -0.0161, 0.4361], [-0.0161, -0.4638, 0.8177], [0.4361, 0.8177, -1.7799]], "total_site_moment_bohr_magnetons": 0.0, "start_made_by": "relaxation in the learned potential PET-OMat", "start_angstrom": {"symbols": ["Ru", "Ru", "Ru", "Ru", "Ru", "Ru", "Ru", "Ru", "Ru", "Ru", "Ru", "Ru", "Ru", "Ru", "Ru", "Ru", "Ru", "Ru", "Ru", "Ru", "Ru", "Ru", "Ru", "Ru", "Ru", "Ru", "Ru", "Ru", "Ru", "Ru", "Ru", "Ru", "Ru", "Ru", "Ru", "Ru", "Ru", "Ru", "Ru", "Ru", "Ru", "Ru", "Ru", "Ru", "Ru", "Ru", "Ru", "Ru", "Ru", "Ru", "Ru", "Ru", "Ru", "Ru", "Ru", "Ru", "Ru", "Ru", "Ru", "Ru", "Ru", "Ru", "Ru", "Ru", "Ru", "Ru", "Ru", "Ru", "Ru", "Ru", "Ru", "Ru", "Ru", "Ru", "Ru", "Ru", "Ru", "Ru", "Ru", "Ru", "Ta", "Ru", "Ru", "Ru"], "cell": [[6.75925, 2.341473, 0.0], [1.35185, 7.024419, 0.0], [0.225308, 2.809767, 25.827049]], "positions": [[0.946813, 3.341932, 22.632154], [6.338794, 4.920881, 20.557199], [2.300282, 5.696248, 22.647899], [0.994233, 4.881738, 20.53203], [3.65859, 8.011693, 22.665597], [2.305433, 7.297694, 20.550711], [4.986265, 10.356188, 22.643022], [3.636816, 9.564398, 20.540388], [4.984619, 5.678371, 22.66823], [3.59165, 4.860277, 20.549067], [6.359177, 8.00602, 22.646718], [5.041536, 7.19514, 20.538739], [7.708411, 10.375449, 22.642235], [6.347124, 9.563545, 20.600891], [0.720934, 0.541473, 1.086109], [7.698568, 11.937119, 24.759206], [2.07077, 2.888331, 1.085942], [0.949136, 4.906627, 24.767404], [3.426821, 5.228149, 1.093022], [2.295662, 7.253483, 24.770432], [4.769991, 7.570677, 1.094838], [3.643768, 9.586994, 24.752936], [4.777926, 2.884562, 1.102595], [3.64639, 4.900861, 24.763106], [6.124178, 5.221709, 1.086421], [5.002357, 7.244513, 24.759625], [7.465137, 7.57252, 1.08007], [6.349404, 9.587166, 24.772634], [2.102413, 7.579706, 5.301396], [7.480741, 9.144481, 3.215378], [2.100746, 2.978099, 5.250548], [0.728036, 2.103798, 3.207254], [3.414274, 5.224257, 5.321645], [2.063262, 4.481125, 3.175653], [4.765771, 7.580381, 5.329469], [3.422255, 6.783443, 3.179714], [4.785985, 2.848407, 5.362807], [3.430091, 2.109093, 3.211722], [6.122335, 5.204097, 5.273379], [4.763809, 4.441936, 3.201266], [7.395775, 7.619184, 5.288498], [6.109053, 6.790915, 3.223639], [1.498848, 4.921119, 16.12867], [6.655911, 7.041956, 18.233249], [4.017741, 3.943566, 16.142105], [2.483279, 3.757033, 18.250204], [7.895517, 9.938507, 16.146872], [6.332463, 9.743612, 18.190548], [3.635231, 6.600494, 16.157679], [2.094807, 6.348984, 18.241633], [6.159983, 5.587279, 16.145048], [4.631906, 5.428965, 18.255248], [3.251227, 9.291979, 16.125921], [0.390946, 1.990798, 18.236297], [5.746522, 8.269958, 16.145038], [4.19983, 8.063782, 18.260346], [1.517314, 4.92036, 11.877552], [6.71815, 7.037188, 14.020618], [4.030251, 3.915167, 11.881645], [2.477826, 3.694695, 14.025058], [7.878256, 9.921719, 11.884313], [6.335627, 9.717816, 14.028699], [3.628048, 6.582081, 11.873751], [2.092675, 6.36674, 14.026487], [6.143185, 5.592631, 11.885878], [4.603683, 5.37033, 14.037791], [1.89498, 2.23293, 11.856827], [0.357492, 2.019102, 14.015394], [5.766979, 8.25703, 11.879139], [4.208061, 8.043062, 14.036838], [1.576199, 4.887684, 7.623314], [6.750557, 7.030881, 9.749048], [4.009453, 3.929915, 7.628], [2.490358, 3.676473, 9.775363], [7.849967, 9.893085, 7.65675], [4.964214, 2.675895, 9.779417], [3.63822, 6.531169, 7.613803], [2.090781, 6.364498, 9.722714], [6.10224, 5.618114, 7.699241], [4.588041, 5.354778, 9.756527], [1.886767, 2.12363, 7.571522], [0.335331, 2.003546, 9.760743], [5.843014, 8.259637, 7.623098], [4.233946, 8.020405, 9.782074]]}, "relaxed_by_dft_angstrom": {"symbols": ["Ru", "Ru", "Ru", "Ru", "Ru", "Ru", "Ru", "Ru", "Ru", "Ru", "Ru", "Ru", "Ru", "Ru", "Ru", "Ru", "Ru", "Ru", "Ru", "Ru", "Ru", "Ru", "Ru", "Ru", "Ru", "Ru", "Ru", "Ru", "Ru", "Ru", "Ru", "Ru", "Ru", "Ru", "Ru", "Ru", "Ru", "Ru", "Ru", "Ru", "Ru", "Ru", "Ru", "Ru", "Ru", "Ru", "Ru", "Ru", "Ru", "Ru", "Ru", "Ru", "Ru", "Ru", "Ru", "Ru", "Ru", "Ru", "Ru", "Ru", "Ru", "Ru", "Ru", "Ru", "Ru", "Ru", "Ru", "Ru", "Ru", "Ru", "Ru", "Ru", "Ru", "Ru", "Ru", "Ru", "Ru", "Ru", "Ru", "Ru", "Ta", "Ru", "Ru", "Ru"], "cell": [[6.75925, 2.341473, 0.0], [1.35185, 7.024419, 0.0], [0.225308, 2.809767, 25.827049]], "positions": [[0.94834, 3.329613, 22.632791], [6.337766, 4.899759, 20.568952], [2.304953, 5.683002, 22.646951], [1.002541, 4.85959, 20.536588], [3.665337, 8.004812, 22.665617], [2.309311, 7.282612, 20.560863], [4.994033, 10.343502, 22.646402], [3.62606, 9.557344, 20.522345], [4.990641, 5.671718, 22.668862], [3.598182, 4.853966, 20.555163], [6.360717, 7.993873, 22.650237], [5.034064, 7.185307, 20.534236], [7.707776, 10.361185, 22.645983], [6.350737, 9.545398, 20.597303], [0.733129, 0.536615, 1.090765], [7.704752, 11.926946, 24.764715], [2.083549, 2.882234, 1.090153], [0.957908, 4.897334, 24.767868], [3.437581, 5.222472, 1.093998], [2.303649, 7.241747, 24.767296], [4.782584, 7.561719, 1.091059], [3.650209, 9.577899, 24.754318], [4.789283, 2.878089, 1.101649], [3.652298, 4.893372, 24.762711], [6.140047, 5.213281, 1.084591], [5.007736, 7.235964, 24.766387], [7.479037, 7.565327, 1.079987], [6.357325, 9.577282, 24.77701], [2.127895, 7.563384, 5.301687], [7.499694, 9.138617, 3.21096], [2.152832, 2.972419, 5.250551], [0.7453, 2.099594, 3.214504], [3.422842, 5.229955, 5.320042], [2.072207, 4.473899, 3.1803], [4.788252, 7.581136, 5.328325], [3.442485, 6.781956, 3.178566], [4.803191, 2.858798, 5.354222], [3.449799, 2.09782, 3.210199], [6.149946, 5.189459, 5.287001], [4.778418, 4.438583, 3.20683], [7.417671, 7.613859, 5.300243], [6.12878, 6.779305, 3.224302], [1.495584, 4.926682, 16.126562], [6.658968, 7.056912, 18.231747], [4.013869, 3.950202, 16.1392], [2.476635, 3.766926, 18.259262], [7.890844, 9.949092, 16.145125], [6.333068, 9.76263, 18.194996], [3.633668, 6.608329, 16.157913], [2.095635, 6.359439, 18.222066], [6.15466, 5.597217, 16.149379], [4.62805, 5.436557, 18.265705], [3.251623, 9.299416, 16.113726], [0.396254, 2.011567, 18.235044], [5.745067, 8.285126, 16.145954], [4.200702, 8.062443, 18.255311], [1.503474, 4.924733, 11.872807], [6.715342, 7.046616, 14.018706], [4.020437, 3.917257, 11.884683], [2.471813, 3.705794, 14.020543], [7.86957, 9.928964, 11.882911], [6.330943, 9.724511, 14.020638], [3.615638, 6.591066, 11.873507], [2.086268, 6.375381, 14.019306], [6.132589, 5.602202, 11.889408], [4.598285, 5.379786, 14.035576], [1.883495, 2.24072, 11.851896], [0.348872, 2.027398, 14.017695], [5.754817, 8.2664, 11.882615], [4.203134, 8.050353, 14.034081], [1.552986, 4.903868, 7.633929], [6.727426, 7.042568, 9.747898], [3.98139, 3.918453, 7.618935], [2.474269, 3.681625, 9.772525], [7.825187, 9.903393, 7.640665], [4.954215, 2.684411, 9.774124], [3.605112, 6.540916, 7.601977], [2.075601, 6.375744, 9.728059], [6.08155, 5.626681, 7.693942], [4.570736, 5.358588, 9.765029], [1.843963, 2.13459, 7.578071], [0.315955, 2.015766, 9.759866], [5.80685, 8.261838, 7.632152], [4.217757, 8.028366, 9.775984]]}}], "run_times": ["r²SCAN lattice constants in the DFT code (2 atoms): 54 s on 16 vCPUs (Intel Xeon).", "r²SCAN equation of state in the DFT code (2 atoms): 19 s on 16 vCPUs (AMD EPYC).", "vibrations with the learned potential PET-OMat (96 atoms): 56 s on 16 vCPUs (AMD EPYC).", "search for sites, and vibrations, with the learned potential PET-OMat, 4 runs (80 to 96 atoms): 67 to 185 s each on 16 vCPUs (AMD EPYC, Intel Xeon).", "r²SCAN relaxation, 14 runs (80 to 96 atoms): 39 to 514 s each on 16 vCPUs (AMD EPYC, Intel Xeon).", "search for the boundary's structure with the learned potential PET-OMat, 3 runs (80 to 88 atoms): 65 to 67 s each on 16 vCPUs (AMD EPYC)."]}